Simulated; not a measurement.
{"series": "XPS shifts: added H atoms in amorphous In–Ga–Zn oxide (In:Ga:Zn = 1:2:1)", "what_changes": "the site", "about": "These values are gathered from the members' own records, and the series may have further members that aren't given here. A pair of members is compared in the methods that have both. The methods disagree on it if two put it in opposite orders, each by more than any stated margin, and it's otherwise too close to tell if one is within that margin. Signs are counted likewise. A percentage is null where the mean size is within the margin. Agreement between methods doesn't show that they're right.", "quantities": [{"quantity": "the change from the perfect film in the mean initial-state shift of the O within 4 Å of the defect at charge −1, in eV", "methods_and_checks": ["Plane-wave PAW DFT in VASP 6.6.1, with the potentials In_d, Ga_d_GW, Zn, O and H, at 450 eV, in a periodic amorphous cell of about 72 metal atoms, made self-consistent at the one k-point (¼, ¼, ¼). Each run begins with a rough one in PBEsol, which in a charged cell gives a BRMIX warning, as it starts from neutral atoms. Every run is a single point at a structure that r²SCAN relaxed in our DFT code, in a cell that a learned potential had quenched. A defect's structure is a minimum from a search about one site. It needn't be the lowest there, nor its charge the stable one. The cell has one defect for about 100 O, and a uniform background cancels any charge. Its O are matched to the perfect film's by the least movement, which also names any vacant site, and a distance from the defect is from the nearest of that site and its H. r²SCAN and LAK are meta-GGAs, and HSE06 is a screened hybrid. A shift is a core electron's binding energy, as XPS sees it, less its element's mean in the perfect cell. An initial-state shift has no hole, and is that of the depth of r²SCAN's 1s level, for the metals too. A shift with the hole comes from the cost in total energy of taking an electron from one atom's O 1s, In 3d, Ga 2p or Zn 2p shell and out of the cell, while the valence electrons relax, without spin, and the atoms and the other core electrons are held. That cost less the 1s level's depth is set against its mean over eight O, or two atoms of that metal, drawn at random from the perfect cell, and the difference is added to the initial-state shift. A defect's cell is aligned with the perfect one on the levels of the half of the atoms that lie furthest from the defect. The atoms described are any hydroxyl's O, the nearest metal to any H on metal and, where electrons are trapped, the nearby metal or pair of metals whose spheres gain most s electrons in r²SCAN. Beside an H, those must also match the metals that hold the electrons in our DFT code. If that leaves no O or no metal, the most changed one is added, which is that within 4 Å whose 1s level the defect moves most, up or down. In, Ga and Zn count as bonded to O within 2.65, 2.35 and 2.5 Å, and to H within 2.45, 2.2 and 2.25, and H to O within 1.3. An initial-state shift can have the wrong sign beside a defect: in our first 450 or so defects, r²SCAN's hole added 0.4 to 1.0 eV at a hydroxyl, and took 0.3 to 1.0 eV from a metal with trapped electrons, 0.2 ± 0.1 from a hydride's metal and 0.1 ± 0.2 from an O beside a vacancy. Beside a charged defect that was alone, with no free carriers, the shifts would be roughly 0.2 eV higher for each positive charge and lower for each negative one, which can be 100% of them, and that isn't added. The few drawn atoms leave the zero of the shifts with a hole unsure by about 0.04 eV, or 8% of a shift of 0.5 eV. In five defects' cells, a cutoff of 600 eV or four k-points moved r²SCAN's shifts by at most 0.01 eV, or 2% of their mean size. Between gases, such shifts were within about 5% of those of PySCF with all electrons, though each metal had only two or three gases. No larger cell was tried, and no second code has repeated a film. Against hydroxyls' measured O 1s shifts in eight crystalline hydroxides and oxyhydroxides, r²SCAN's were 14% (0.16 eV) off on average, mostly too small, which passes our bar of 25%. LAK's and HSE06's were 12% off. In amorphous InGaZnO₄, ZnGa₂O₄ and ZnAl₂O₄, seven separations of O 1s from a metal's line, less the same in that metal's own oxide, were 92% (0.23 eV) off in r²SCAN, which misses that bar, though the sources themselves scatter by 0.1 to 0.3 eV. The shifts of metal–metal bonds in GaSe and InSe had the right sign and were 33% too small, but are too few for a test. No shift at a vacancy or a hydride was checked."], "members": [{"member": "cell 1, site 118", "note": "Its form leaves a lasting rearrangement of the film. Its form is of a sort that usually isn't the lowest at this charge.", "r²SCAN": -0.04}, {"member": "cell 1, site 132", "note": "Its form leaves a lasting rearrangement of the film. Its form is of a sort that usually isn't the lowest at this charge.", "r²SCAN": -0.16}, {"member": "cell 1, site 136", "note": "Its form leaves a lasting rearrangement of the film. Its form is of a sort that usually isn't the lowest at this charge.", "r²SCAN": 0.2}, {"member": "cell 1, site 142", "note": "Its form is of a sort that usually isn't the lowest at this charge.", "r²SCAN": -0.23}, {"member": "cell 2, site 124", "note": "Its form is of a sort that usually isn't the lowest at this charge.", "r²SCAN": 0.02}, {"member": "cell 2, site 80", "note": "Its form is of a sort that usually isn't the lowest at this charge.", "r²SCAN": -0.1}, {"member": "cell 2, site 98", "note": "Its form leaves a lasting rearrangement of the film. Its form is of a sort that usually isn't the lowest at this charge."}, {"member": "cell 3, site 106", "note": "Its form is of a sort that usually isn't the lowest at this charge.", "r²SCAN": -0.17}, {"member": "cell 3, site 118", "note": "Its form is of a sort that usually isn't the lowest at this charge.", "r²SCAN": -0.14}, {"member": "cell 3, site 125", "note": "Its form leaves a lasting rearrangement of the film. Its form is of a sort that usually isn't the lowest at this charge."}, {"member": "cell 3, site 150", "note": "Its form leaves a lasting rearrangement of the film. Its form is of a sort that usually isn't the lowest at this charge.", "r²SCAN": -0.13}, {"member": "cell 4, site 139", "note": "Its form leaves a lasting rearrangement of the film. Its form is of a sort that usually isn't the lowest at this charge.", "r²SCAN": 0.09}, {"member": "cell 4, site 81", "note": "Its form is of a sort that usually isn't the lowest at this charge.", "r²SCAN": -0.14}, {"member": "cell 4, site 84", "note": "Its form leaves a lasting rearrangement of the film. Its form is of a sort that usually isn't the lowest at this charge.", "r²SCAN": -0.01}, {"member": "cell 4, site 90", "note": "Its form leaves a lasting rearrangement of the film. Its form is of a sort that usually isn't the lowest at this charge."}, {"member": "cell 5, site 151", "note": "Its form leaves a lasting rearrangement of the film. Its form is of a sort that usually isn't the lowest at this charge.", "r²SCAN": -0.04}, {"member": "cell 5, site 157", "note": "Its form is of a sort that usually isn't the lowest at this charge.", "r²SCAN": 0.21}, {"member": "cell 5, site 161", "note": "Its form leaves a lasting rearrangement of the film. Its form is of a sort that usually isn't the lowest at this charge.", "r²SCAN": -0.13}, {"member": "cell 5, site 163", "note": "Its form is of a sort that usually isn't the lowest at this charge.", "r²SCAN": -0.09}, {"member": "cell 6, site 110", "note": "Its form is of a sort that usually isn't the lowest at this charge.", "r²SCAN": -0.16}, {"member": "cell 6, site 119", "note": "Its form is of a sort that usually isn't the lowest at this charge.", "r²SCAN": -0.18}, {"member": "cell 6, site 138", "note": "Its form leaves a lasting rearrangement of the film. Its form is of a sort that usually isn't the lowest at this charge.", "r²SCAN": -0.1}, {"member": "cell 6, site 161", "note": "Its form is of a sort that usually isn't the lowest at this charge."}, {"member": "cell 7, site 159", "note": "Its form leaves a lasting rearrangement of the film. Its form is of a sort that usually isn't the lowest at this charge."}, {"member": "cell 7, site 73", "note": "Its form leaves a lasting rearrangement of the film. Its form is of a sort that usually isn't the lowest at this charge.", "r²SCAN": -0.05}, {"member": "cell 7, site 89", "note": "Its form is of a sort that usually isn't the lowest at this charge.", "r²SCAN": -0.14}, {"member": "cell 7, site 97", "note": "Its form is of a sort that usually isn't the lowest at this charge."}, {"member": "cell 8, site 113", "note": "Its form leaves a lasting rearrangement of the film. Its form is of a sort that usually isn't the lowest at this charge.", "r²SCAN": -0.23}, {"member": "cell 8, site 122", "note": "Its form leaves a lasting rearrangement of the film. Its form is of a sort that usually isn't the lowest at this charge.", "r²SCAN": 0.06}, {"member": "cell 8, site 164", "note": "Its form leaves a lasting rearrangement of the film. Its form is of a sort that usually isn't the lowest at this charge.", "r²SCAN": 0.0}, {"member": "cell 8, site 91", "note": "Its form is of a sort that usually isn't the lowest at this charge.", "r²SCAN": -0.14}]}, {"quantity": "the change from the perfect film in the number of the cell's O with an initial-state shift of over +0.8 eV at charge −1", "methods_and_checks": ["Plane-wave PAW DFT in VASP 6.6.1, with the potentials In_d, Ga_d_GW, Zn, O and H, at 450 eV, in a periodic amorphous cell of about 72 metal atoms, made self-consistent at the one k-point (¼, ¼, ¼). Each run begins with a rough one in PBEsol, which in a charged cell gives a BRMIX warning, as it starts from neutral atoms. Every run is a single point at a structure that r²SCAN relaxed in our DFT code, in a cell that a learned potential had quenched. A defect's structure is a minimum from a search about one site. It needn't be the lowest there, nor its charge the stable one. The cell has one defect for about 100 O, and a uniform background cancels any charge. Its O are matched to the perfect film's by the least movement, which also names any vacant site, and a distance from the defect is from the nearest of that site and its H. r²SCAN and LAK are meta-GGAs, and HSE06 is a screened hybrid. A shift is a core electron's binding energy, as XPS sees it, less its element's mean in the perfect cell. An initial-state shift has no hole, and is that of the depth of r²SCAN's 1s level, for the metals too. A shift with the hole comes from the cost in total energy of taking an electron from one atom's O 1s, In 3d, Ga 2p or Zn 2p shell and out of the cell, while the valence electrons relax, without spin, and the atoms and the other core electrons are held. That cost less the 1s level's depth is set against its mean over eight O, or two atoms of that metal, drawn at random from the perfect cell, and the difference is added to the initial-state shift. A defect's cell is aligned with the perfect one on the levels of the half of the atoms that lie furthest from the defect. The atoms described are any hydroxyl's O, the nearest metal to any H on metal and, where electrons are trapped, the nearby metal or pair of metals whose spheres gain most s electrons in r²SCAN. Beside an H, those must also match the metals that hold the electrons in our DFT code. If that leaves no O or no metal, the most changed one is added, which is that within 4 Å whose 1s level the defect moves most, up or down. In, Ga and Zn count as bonded to O within 2.65, 2.35 and 2.5 Å, and to H within 2.45, 2.2 and 2.25, and H to O within 1.3. An initial-state shift can have the wrong sign beside a defect: in our first 450 or so defects, r²SCAN's hole added 0.4 to 1.0 eV at a hydroxyl, and took 0.3 to 1.0 eV from a metal with trapped electrons, 0.2 ± 0.1 from a hydride's metal and 0.1 ± 0.2 from an O beside a vacancy. Beside a charged defect that was alone, with no free carriers, the shifts would be roughly 0.2 eV higher for each positive charge and lower for each negative one, which can be 100% of them, and that isn't added. The few drawn atoms leave the zero of the shifts with a hole unsure by about 0.04 eV, or 8% of a shift of 0.5 eV. In five defects' cells, a cutoff of 600 eV or four k-points moved r²SCAN's shifts by at most 0.01 eV, or 2% of their mean size. Between gases, such shifts were within about 5% of those of PySCF with all electrons, though each metal had only two or three gases. No larger cell was tried, and no second code has repeated a film. Against hydroxyls' measured O 1s shifts in eight crystalline hydroxides and oxyhydroxides, r²SCAN's were 14% (0.16 eV) off on average, mostly too small, which passes our bar of 25%. LAK's and HSE06's were 12% off. In amorphous InGaZnO₄, ZnGa₂O₄ and ZnAl₂O₄, seven separations of O 1s from a metal's line, less the same in that metal's own oxide, were 92% (0.23 eV) off in r²SCAN, which misses that bar, though the sources themselves scatter by 0.1 to 0.3 eV. The shifts of metal–metal bonds in GaSe and InSe had the right sign and were 33% too small, but are too few for a test. No shift at a vacancy or a hydride was checked."], "members": [{"member": "cell 1, site 118", "note": "Its form leaves a lasting rearrangement of the film. Its form is of a sort that usually isn't the lowest at this charge.", "r²SCAN": 0.0}, {"member": "cell 1, site 132", "note": "Its form leaves a lasting rearrangement of the film. Its form is of a sort that usually isn't the lowest at this charge.", "r²SCAN": 0.0}, {"member": "cell 1, site 136", "note": "Its form leaves a lasting rearrangement of the film. Its form is of a sort that usually isn't the lowest at this charge.", "r²SCAN": 2.0}, {"member": "cell 1, site 142", "note": "Its form is of a sort that usually isn't the lowest at this charge.", "r²SCAN": 0.0}, {"member": "cell 2, site 124", "note": "Its form is of a sort that usually isn't the lowest at this charge.", "r²SCAN": -1.0}, {"member": "cell 2, site 80", "note": "Its form is of a sort that usually isn't the lowest at this charge.", "r²SCAN": 0.0}, {"member": "cell 2, site 98", "note": "Its form leaves a lasting rearrangement of the film. Its form is of a sort that usually isn't the lowest at this charge.", "r²SCAN": -1.0}, {"member": "cell 3, site 106", "note": "Its form is of a sort that usually isn't the lowest at this charge.", "r²SCAN": 0.0}, {"member": "cell 3, site 118", "note": "Its form is of a sort that usually isn't the lowest at this charge.", "r²SCAN": -1.0}, {"member": "cell 3, site 125", "note": "Its form leaves a lasting rearrangement of the film. Its form is of a sort that usually isn't the lowest at this charge.", "r²SCAN": 1.0}, {"member": "cell 3, site 150", "note": "Its form leaves a lasting rearrangement of the film. Its form is of a sort that usually isn't the lowest at this charge.", "r²SCAN": 0.0}, {"member": "cell 4, site 139", "note": "Its form leaves a lasting rearrangement of the film. Its form is of a sort that usually isn't the lowest at this charge.", "r²SCAN": 0.0}, {"member": "cell 4, site 81", "note": "Its form is of a sort that usually isn't the lowest at this charge.", "r²SCAN": 0.0}, {"member": "cell 4, site 84", "note": "Its form leaves a lasting rearrangement of the film. Its form is of a sort that usually isn't the lowest at this charge.", "r²SCAN": 0.0}, {"member": "cell 4, site 90", "note": "Its form leaves a lasting rearrangement of the film. Its form is of a sort that usually isn't the lowest at this charge.", "r²SCAN": 1.0}, {"member": "cell 5, site 151", "note": "Its form leaves a lasting rearrangement of the film. Its form is of a sort that usually isn't the lowest at this charge.", "r²SCAN": -1.0}, {"member": "cell 5, site 157", "note": "Its form is of a sort that usually isn't the lowest at this charge.", "r²SCAN": -1.0}, {"member": "cell 5, site 161", "note": "Its form leaves a lasting rearrangement of the film. Its form is of a sort that usually isn't the lowest at this charge.", "r²SCAN": -2.0}, {"member": "cell 5, site 163", "note": "Its form is of a sort that usually isn't the lowest at this charge.", "r²SCAN": 0.0}, {"member": "cell 6, site 110", "note": "Its form is of a sort that usually isn't the lowest at this charge.", "r²SCAN": 0.0}, {"member": "cell 6, site 119", "note": "Its form is of a sort that usually isn't the lowest at this charge.", "r²SCAN": 0.0}, {"member": "cell 6, site 138", "note": "Its form leaves a lasting rearrangement of the film. Its form is of a sort that usually isn't the lowest at this charge.", "r²SCAN": 0.0}, {"member": "cell 6, site 161", "note": "Its form is of a sort that usually isn't the lowest at this charge.", "r²SCAN": -2.0}, {"member": "cell 7, site 159", "note": "Its form leaves a lasting rearrangement of the film. Its form is of a sort that usually isn't the lowest at this charge.", "r²SCAN": 1.0}, {"member": "cell 7, site 73", "note": "Its form leaves a lasting rearrangement of the film. Its form is of a sort that usually isn't the lowest at this charge.", "r²SCAN": -1.0}, {"member": "cell 7, site 89", "note": "Its form is of a sort that usually isn't the lowest at this charge.", "r²SCAN": -1.0}, {"member": "cell 7, site 97", "note": "Its form is of a sort that usually isn't the lowest at this charge.", "r²SCAN": 0.0}, {"member": "cell 8, site 113", "note": "Its form leaves a lasting rearrangement of the film. Its form is of a sort that usually isn't the lowest at this charge.", "r²SCAN": 1.0}, {"member": "cell 8, site 122", "note": "Its form leaves a lasting rearrangement of the film. Its form is of a sort that usually isn't the lowest at this charge.", "r²SCAN": 0.0}, {"member": "cell 8, site 164", "note": "Its form leaves a lasting rearrangement of the film. Its form is of a sort that usually isn't the lowest at this charge.", "r²SCAN": -1.0}, {"member": "cell 8, site 91", "note": "Its form is of a sort that usually isn't the lowest at this charge.", "r²SCAN": 0.0}]}, {"quantity": "the change from the perfect film in the mean initial-state shift of the O other than a hydroxyl's within 4 Å of the defect at charge −1 (with two electrons trapped on metals), in eV", "methods_and_checks": ["Plane-wave PAW DFT in VASP 6.6.1, with the potentials In_d, Ga_d_GW, Zn, O and H, at 450 eV, in a periodic amorphous cell of about 72 metal atoms, made self-consistent at the one k-point (¼, ¼, ¼). Each run begins with a rough one in PBEsol, which in a charged cell gives a BRMIX warning, as it starts from neutral atoms. Every run is a single point at a structure that r²SCAN relaxed in our DFT code, in a cell that a learned potential had quenched. A defect's structure is a minimum from a search about one site. It needn't be the lowest there, nor its charge the stable one. The cell has one defect for about 100 O, and a uniform background cancels any charge. Its O are matched to the perfect film's by the least movement, which also names any vacant site, and a distance from the defect is from the nearest of that site and its H. r²SCAN and LAK are meta-GGAs, and HSE06 is a screened hybrid. A shift is a core electron's binding energy, as XPS sees it, less its element's mean in the perfect cell. An initial-state shift has no hole, and is that of the depth of r²SCAN's 1s level, for the metals too. A shift with the hole comes from the cost in total energy of taking an electron from one atom's O 1s, In 3d, Ga 2p or Zn 2p shell and out of the cell, while the valence electrons relax, without spin, and the atoms and the other core electrons are held. That cost less the 1s level's depth is set against its mean over eight O, or two atoms of that metal, drawn at random from the perfect cell, and the difference is added to the initial-state shift. A defect's cell is aligned with the perfect one on the levels of the half of the atoms that lie furthest from the defect. The atoms described are any hydroxyl's O, the nearest metal to any H on metal and, where electrons are trapped, the nearby metal or pair of metals whose spheres gain most s electrons in r²SCAN. Beside an H, those must also match the metals that hold the electrons in our DFT code. If that leaves no O or no metal, the most changed one is added, which is that within 4 Å whose 1s level the defect moves most, up or down. In, Ga and Zn count as bonded to O within 2.65, 2.35 and 2.5 Å, and to H within 2.45, 2.2 and 2.25, and H to O within 1.3. An initial-state shift can have the wrong sign beside a defect: in our first 450 or so defects, r²SCAN's hole added 0.4 to 1.0 eV at a hydroxyl, and took 0.3 to 1.0 eV from a metal with trapped electrons, 0.2 ± 0.1 from a hydride's metal and 0.1 ± 0.2 from an O beside a vacancy. Beside a charged defect that was alone, with no free carriers, the shifts would be roughly 0.2 eV higher for each positive charge and lower for each negative one, which can be 100% of them, and that isn't added. The few drawn atoms leave the zero of the shifts with a hole unsure by about 0.04 eV, or 8% of a shift of 0.5 eV. In five defects' cells, a cutoff of 600 eV or four k-points moved r²SCAN's shifts by at most 0.01 eV, or 2% of their mean size. Between gases, such shifts were within about 5% of those of PySCF with all electrons, though each metal had only two or three gases. No larger cell was tried, and no second code has repeated a film. Against hydroxyls' measured O 1s shifts in eight crystalline hydroxides and oxyhydroxides, r²SCAN's were 14% (0.16 eV) off on average, mostly too small, which passes our bar of 25%. LAK's and HSE06's were 12% off. In amorphous InGaZnO₄, ZnGa₂O₄ and ZnAl₂O₄, seven separations of O 1s from a metal's line, less the same in that metal's own oxide, were 92% (0.23 eV) off in r²SCAN, which misses that bar, though the sources themselves scatter by 0.1 to 0.3 eV. The shifts of metal–metal bonds in GaSe and InSe had the right sign and were 33% too small, but are too few for a test. No shift at a vacancy or a hydride was checked."], "members": [{"member": "cell 1, site 118", "note": "Its form is of a sort that in HSE06 is almost never as stable as charge +1, except in Ga-rich films with no In.", "r²SCAN": -0.03}, {"member": "cell 1, site 132", "note": "Its form is of a sort that in HSE06 is almost never as stable as charge +1, except in Ga-rich films with no In.", "r²SCAN": 0.0}, {"member": "cell 1, site 136", "note": "Its form is of a sort that in HSE06 is almost never as stable as charge +1, except in Ga-rich films with no In.", "r²SCAN": -0.08}, {"member": "cell 1, site 142", "note": "Its form leaves a lasting rearrangement of the film. Its form is of a sort that in HSE06 is almost never as stable as charge +1, except in Ga-rich films with no In.", "r²SCAN": -0.03}, {"member": "cell 2, site 124", "note": "Its form leaves a lasting rearrangement of the film. Its form lies over another that a wider search found at its site. Its form is of a sort that in HSE06 is almost never as stable as charge +1, except in Ga-rich films with no In.", "r²SCAN": -0.09}, {"member": "cell 2, site 124, from a search of the whole cell", "note": "Its form leaves a lasting rearrangement of the film. Its form is of a sort that in HSE06 is almost never as stable as charge +1, except in Ga-rich films with no In.", "r²SCAN": -0.21}, {"member": "cell 2, site 126", "note": "Its form leaves a lasting rearrangement of the film. Its form is of a sort that in HSE06 is almost never as stable as charge +1, except in Ga-rich films with no In.", "r²SCAN": -0.06}, {"member": "cell 2, site 80", "note": "Its form is shallow in r²SCAN, and may ionise in a larger cell. Its form leaves a lasting rearrangement of the film. Its form is of a sort that in HSE06 is almost never as stable as charge +1, except in Ga-rich films with no In.", "r²SCAN": -0.01}, {"member": "cell 2, site 98", "note": "Its form leaves a lasting rearrangement of the film. Its form is of a sort that in HSE06 is almost never as stable as charge +1, except in Ga-rich films with no In."}, {"member": "cell 3, site 106", "note": "Its form is shallow in r²SCAN, and may ionise in a larger cell. Its form leaves a lasting rearrangement of the film. Its form lies over another that a wider search found at its site. Its form is of a sort that in HSE06 is almost never as stable as charge +1, except in Ga-rich films with no In.", "r²SCAN": 0.02}, {"member": "cell 3, site 118", "note": "Its form is of a sort that in HSE06 is almost never as stable as charge +1, except in Ga-rich films with no In.", "r²SCAN": -0.06}, {"member": "cell 3, site 125", "note": "Its form is shallow in r²SCAN, and may ionise in a larger cell. Its form lies over another that a wider search found at its site. Its form is of a sort that in HSE06 is almost never as stable as charge +1, except in Ga-rich films with no In.", "r²SCAN": -0.06}, {"member": "cell 3, site 150", "note": "Its form is shallow in r²SCAN, and may ionise in a larger cell. Its form is of a sort that in HSE06 is almost never as stable as charge +1, except in Ga-rich films with no In.", "r²SCAN": -0.07}, {"member": "cell 4, site 139", "note": "Its form leaves a lasting rearrangement of the film. Its form is of a sort that in HSE06 is almost never as stable as charge +1, except in Ga-rich films with no In.", "r²SCAN": -0.02}, {"member": "cell 4, site 81", "note": "Its form is shallow in r²SCAN, and may ionise in a larger cell. Its form leaves a lasting rearrangement of the film. Its form is of a sort that in HSE06 is almost never as stable as charge +1, except in Ga-rich films with no In."}, {"member": "cell 4, site 84", "note": "Its form is shallow in r²SCAN, and may ionise in a larger cell. Its form is of a sort that in HSE06 is almost never as stable as charge +1, except in Ga-rich films with no In.", "r²SCAN": -0.05}, {"member": "cell 4, site 90", "note": "Its form leaves a lasting rearrangement of the film. Its form is of a sort that in HSE06 is almost never as stable as charge +1, except in Ga-rich films with no In.", "r²SCAN": 0.14}, {"member": "cell 5, site 151", "note": "Its form leaves a lasting rearrangement of the film. Its form is of a sort that in HSE06 is almost never as stable as charge +1, except in Ga-rich films with no In.", "r²SCAN": -0.11}, {"member": "cell 5, site 157", "note": "Its form leaves a lasting rearrangement of the film. Its form is of a sort that in HSE06 is almost never as stable as charge +1, except in Ga-rich films with no In.", "r²SCAN": 0.04}, {"member": "cell 5, site 161", "note": "Its form is shallow in r²SCAN, and may ionise in a larger cell. Its form is of a sort that in HSE06 is almost never as stable as charge +1, except in Ga-rich films with no In.", "r²SCAN": -0.16}, {"member": "cell 5, site 163", "note": "Its form is of a sort that in HSE06 is almost never as stable as charge +1, except in Ga-rich films with no In."}, {"member": "cell 6, site 110", "note": "Its form leaves a lasting rearrangement of the film. Its form is of a sort that in HSE06 is almost never as stable as charge +1, except in Ga-rich films with no In.", "r²SCAN": -0.18}, {"member": "cell 6, site 119", "note": "Its form leaves a lasting rearrangement of the film. Its form is of a sort that in HSE06 is almost never as stable as charge +1, except in Ga-rich films with no In."}, {"member": "cell 6, site 138", "note": "Its form leaves a lasting rearrangement of the film. Its form is of a sort that in HSE06 is almost never as stable as charge +1, except in Ga-rich films with no In."}, {"member": "cell 6, site 161", "note": "Its form is shallow in r²SCAN, and may ionise in a larger cell. Its form leaves a lasting rearrangement of the film. Its form is of a sort that in HSE06 is almost never as stable as charge +1, except in Ga-rich films with no In.", "r²SCAN": -0.32}, {"member": "cell 7, site 159", "note": "Its form leaves a lasting rearrangement of the film. Its form is of a sort that in HSE06 is almost never as stable as charge +1, except in Ga-rich films with no In.", "r²SCAN": -0.06}, {"member": "cell 7, site 73", "note": "Its form is shallow in r²SCAN, and may ionise in a larger cell. Its form leaves a lasting rearrangement of the film. Its form is of a sort that in HSE06 is almost never as stable as charge +1, except in Ga-rich films with no In.", "r²SCAN": 0.01}, {"member": "cell 7, site 89", "note": "Its form is shallow in r²SCAN, and may ionise in a larger cell. Its form leaves a lasting rearrangement of the film. Its form is of a sort that in HSE06 is almost never as stable as charge +1, except in Ga-rich films with no In.", "r²SCAN": 0.0}, {"member": "cell 7, site 97", "note": "Its form is of a sort that in HSE06 is almost never as stable as charge +1, except in Ga-rich films with no In.", "r²SCAN": 0.0}, {"member": "cell 8, site 113", "note": "Its form leaves a lasting rearrangement of the film. Its form lies over another that a wider search found at its site. Its form is of a sort that in HSE06 is almost never as stable as charge +1, except in Ga-rich films with no In.", "r²SCAN": 0.05}, {"member": "cell 8, site 122", "note": "Its form is shallow in r²SCAN, and may ionise in a larger cell. Its form leaves a lasting rearrangement of the film. Its form is of a sort that in HSE06 is almost never as stable as charge +1, except in Ga-rich films with no In.", "r²SCAN": 0.03}, {"member": "cell 8, site 164", "note": "Its form leaves a lasting rearrangement of the film. Its form is of a sort that in HSE06 is almost never as stable as charge +1, except in Ga-rich films with no In.", "r²SCAN": -0.08}, {"member": "cell 8, site 91", "note": "Its form is shallow in r²SCAN, and may ionise in a larger cell. Its form is of a sort that in HSE06 is almost never as stable as charge +1, except in Ga-rich films with no In.", "r²SCAN": 0.02}]}, {"quantity": "the change from the perfect film in the number of the cell's O other than a hydroxyl's with an initial-state shift of over +0.8 eV at charge −1 (with two electrons trapped on metals)", "methods_and_checks": ["Plane-wave PAW DFT in VASP 6.6.1, with the potentials In_d, Ga_d_GW, Zn, O and H, at 450 eV, in a periodic amorphous cell of about 72 metal atoms, made self-consistent at the one k-point (¼, ¼, ¼). Each run begins with a rough one in PBEsol, which in a charged cell gives a BRMIX warning, as it starts from neutral atoms. Every run is a single point at a structure that r²SCAN relaxed in our DFT code, in a cell that a learned potential had quenched. A defect's structure is a minimum from a search about one site. It needn't be the lowest there, nor its charge the stable one. The cell has one defect for about 100 O, and a uniform background cancels any charge. Its O are matched to the perfect film's by the least movement, which also names any vacant site, and a distance from the defect is from the nearest of that site and its H. r²SCAN and LAK are meta-GGAs, and HSE06 is a screened hybrid. A shift is a core electron's binding energy, as XPS sees it, less its element's mean in the perfect cell. An initial-state shift has no hole, and is that of the depth of r²SCAN's 1s level, for the metals too. A shift with the hole comes from the cost in total energy of taking an electron from one atom's O 1s, In 3d, Ga 2p or Zn 2p shell and out of the cell, while the valence electrons relax, without spin, and the atoms and the other core electrons are held. That cost less the 1s level's depth is set against its mean over eight O, or two atoms of that metal, drawn at random from the perfect cell, and the difference is added to the initial-state shift. A defect's cell is aligned with the perfect one on the levels of the half of the atoms that lie furthest from the defect. The atoms described are any hydroxyl's O, the nearest metal to any H on metal and, where electrons are trapped, the nearby metal or pair of metals whose spheres gain most s electrons in r²SCAN. Beside an H, those must also match the metals that hold the electrons in our DFT code. If that leaves no O or no metal, the most changed one is added, which is that within 4 Å whose 1s level the defect moves most, up or down. In, Ga and Zn count as bonded to O within 2.65, 2.35 and 2.5 Å, and to H within 2.45, 2.2 and 2.25, and H to O within 1.3. An initial-state shift can have the wrong sign beside a defect: in our first 450 or so defects, r²SCAN's hole added 0.4 to 1.0 eV at a hydroxyl, and took 0.3 to 1.0 eV from a metal with trapped electrons, 0.2 ± 0.1 from a hydride's metal and 0.1 ± 0.2 from an O beside a vacancy. Beside a charged defect that was alone, with no free carriers, the shifts would be roughly 0.2 eV higher for each positive charge and lower for each negative one, which can be 100% of them, and that isn't added. The few drawn atoms leave the zero of the shifts with a hole unsure by about 0.04 eV, or 8% of a shift of 0.5 eV. In five defects' cells, a cutoff of 600 eV or four k-points moved r²SCAN's shifts by at most 0.01 eV, or 2% of their mean size. Between gases, such shifts were within about 5% of those of PySCF with all electrons, though each metal had only two or three gases. No larger cell was tried, and no second code has repeated a film. Against hydroxyls' measured O 1s shifts in eight crystalline hydroxides and oxyhydroxides, r²SCAN's were 14% (0.16 eV) off on average, mostly too small, which passes our bar of 25%. LAK's and HSE06's were 12% off. In amorphous InGaZnO₄, ZnGa₂O₄ and ZnAl₂O₄, seven separations of O 1s from a metal's line, less the same in that metal's own oxide, were 92% (0.23 eV) off in r²SCAN, which misses that bar, though the sources themselves scatter by 0.1 to 0.3 eV. The shifts of metal–metal bonds in GaSe and InSe had the right sign and were 33% too small, but are too few for a test. No shift at a vacancy or a hydride was checked."], "members": [{"member": "cell 1, site 118", "note": "Its form is of a sort that in HSE06 is almost never as stable as charge +1, except in Ga-rich films with no In.", "r²SCAN": 0.0}, {"member": "cell 1, site 132", "note": "Its form is of a sort that in HSE06 is almost never as stable as charge +1, except in Ga-rich films with no In.", "r²SCAN": 3.0}, {"member": "cell 1, site 136", "note": "Its form is of a sort that in HSE06 is almost never as stable as charge +1, except in Ga-rich films with no In.", "r²SCAN": 0.0}, {"member": "cell 1, site 142", "note": "Its form leaves a lasting rearrangement of the film. Its form is of a sort that in HSE06 is almost never as stable as charge +1, except in Ga-rich films with no In.", "r²SCAN": 1.0}, {"member": "cell 2, site 124", "note": "Its form leaves a lasting rearrangement of the film. Its form lies over another that a wider search found at its site. Its form is of a sort that in HSE06 is almost never as stable as charge +1, except in Ga-rich films with no In.", "r²SCAN": 0.0}, {"member": "cell 2, site 124, from a search of the whole cell", "note": "Its form leaves a lasting rearrangement of the film. Its form is of a sort that in HSE06 is almost never as stable as charge +1, except in Ga-rich films with no In.", "r²SCAN": -1.0}, {"member": "cell 2, site 126", "note": "Its form leaves a lasting rearrangement of the film. Its form is of a sort that in HSE06 is almost never as stable as charge +1, except in Ga-rich films with no In.", "r²SCAN": 1.0}, {"member": "cell 2, site 80", "note": "Its form is shallow in r²SCAN, and may ionise in a larger cell. Its form leaves a lasting rearrangement of the film. Its form is of a sort that in HSE06 is almost never as stable as charge +1, except in Ga-rich films with no In.", "r²SCAN": 0.0}, {"member": "cell 2, site 98", "note": "Its form leaves a lasting rearrangement of the film. Its form is of a sort that in HSE06 is almost never as stable as charge +1, except in Ga-rich films with no In.", "r²SCAN": 0.0}, {"member": "cell 3, site 106", "note": "Its form is shallow in r²SCAN, and may ionise in a larger cell. Its form leaves a lasting rearrangement of the film. Its form lies over another that a wider search found at its site. Its form is of a sort that in HSE06 is almost never as stable as charge +1, except in Ga-rich films with no In.", "r²SCAN": 0.0}, {"member": "cell 3, site 118", "note": "Its form is of a sort that in HSE06 is almost never as stable as charge +1, except in Ga-rich films with no In.", "r²SCAN": -1.0}, {"member": "cell 3, site 125", "note": "Its form is shallow in r²SCAN, and may ionise in a larger cell. Its form lies over another that a wider search found at its site. Its form is of a sort that in HSE06 is almost never as stable as charge +1, except in Ga-rich films with no In.", "r²SCAN": 0.0}, {"member": "cell 3, site 150", "note": "Its form is shallow in r²SCAN, and may ionise in a larger cell. Its form is of a sort that in HSE06 is almost never as stable as charge +1, except in Ga-rich films with no In.", "r²SCAN": 0.0}, {"member": "cell 4, site 139", "note": "Its form leaves a lasting rearrangement of the film. Its form is of a sort that in HSE06 is almost never as stable as charge +1, except in Ga-rich films with no In.", "r²SCAN": 0.0}, {"member": "cell 4, site 81", "note": "Its form is shallow in r²SCAN, and may ionise in a larger cell. Its form leaves a lasting rearrangement of the film. Its form is of a sort that in HSE06 is almost never as stable as charge +1, except in Ga-rich films with no In.", "r²SCAN": 0.0}, {"member": "cell 4, site 84", "note": "Its form is shallow in r²SCAN, and may ionise in a larger cell. Its form is of a sort that in HSE06 is almost never as stable as charge +1, except in Ga-rich films with no In.", "r²SCAN": 0.0}, {"member": "cell 4, site 90", "note": "Its form leaves a lasting rearrangement of the film. Its form is of a sort that in HSE06 is almost never as stable as charge +1, except in Ga-rich films with no In.", "r²SCAN": 0.0}, {"member": "cell 5, site 151", "note": "Its form leaves a lasting rearrangement of the film. Its form is of a sort that in HSE06 is almost never as stable as charge +1, except in Ga-rich films with no In.", "r²SCAN": -2.0}, {"member": "cell 5, site 157", "note": "Its form leaves a lasting rearrangement of the film. Its form is of a sort that in HSE06 is almost never as stable as charge +1, except in Ga-rich films with no In.", "r²SCAN": 0.0}, {"member": "cell 5, site 161", "note": "Its form is shallow in r²SCAN, and may ionise in a larger cell. Its form is of a sort that in HSE06 is almost never as stable as charge +1, except in Ga-rich films with no In.", "r²SCAN": -1.0}, {"member": "cell 5, site 163", "note": "Its form is of a sort that in HSE06 is almost never as stable as charge +1, except in Ga-rich films with no In.", "r²SCAN": 1.0}, {"member": "cell 6, site 110", "note": "Its form leaves a lasting rearrangement of the film. Its form is of a sort that in HSE06 is almost never as stable as charge +1, except in Ga-rich films with no In.", "r²SCAN": 1.0}, {"member": "cell 6, site 119", "note": "Its form leaves a lasting rearrangement of the film. Its form is of a sort that in HSE06 is almost never as stable as charge +1, except in Ga-rich films with no In.", "r²SCAN": 0.0}, {"member": "cell 6, site 138", "note": "Its form leaves a lasting rearrangement of the film. Its form is of a sort that in HSE06 is almost never as stable as charge +1, except in Ga-rich films with no In.", "r²SCAN": 1.0}, {"member": "cell 6, site 161", "note": "Its form is shallow in r²SCAN, and may ionise in a larger cell. Its form leaves a lasting rearrangement of the film. Its form is of a sort that in HSE06 is almost never as stable as charge +1, except in Ga-rich films with no In.", "r²SCAN": -2.0}, {"member": "cell 7, site 159", "note": "Its form leaves a lasting rearrangement of the film. Its form is of a sort that in HSE06 is almost never as stable as charge +1, except in Ga-rich films with no In.", "r²SCAN": 1.0}, {"member": "cell 7, site 73", "note": "Its form is shallow in r²SCAN, and may ionise in a larger cell. Its form leaves a lasting rearrangement of the film. Its form is of a sort that in HSE06 is almost never as stable as charge +1, except in Ga-rich films with no In.", "r²SCAN": -3.0}, {"member": "cell 7, site 89", "note": "Its form is shallow in r²SCAN, and may ionise in a larger cell. Its form leaves a lasting rearrangement of the film. Its form is of a sort that in HSE06 is almost never as stable as charge +1, except in Ga-rich films with no In.", "r²SCAN": 1.0}, {"member": "cell 7, site 97", "note": "Its form is of a sort that in HSE06 is almost never as stable as charge +1, except in Ga-rich films with no In.", "r²SCAN": -2.0}, {"member": "cell 8, site 113", "note": "Its form leaves a lasting rearrangement of the film. Its form lies over another that a wider search found at its site. Its form is of a sort that in HSE06 is almost never as stable as charge +1, except in Ga-rich films with no In.", "r²SCAN": 0.0}, {"member": "cell 8, site 122", "note": "Its form is shallow in r²SCAN, and may ionise in a larger cell. Its form leaves a lasting rearrangement of the film. Its form is of a sort that in HSE06 is almost never as stable as charge +1, except in Ga-rich films with no In.", "r²SCAN": 1.0}, {"member": "cell 8, site 164", "note": "Its form leaves a lasting rearrangement of the film. Its form is of a sort that in HSE06 is almost never as stable as charge +1, except in Ga-rich films with no In.", "r²SCAN": 1.0}, {"member": "cell 8, site 91", "note": "Its form is shallow in r²SCAN, and may ionise in a larger cell. Its form is of a sort that in HSE06 is almost never as stable as charge +1, except in Ga-rich films with no In.", "r²SCAN": 0.0}]}, {"quantity": "the change from the perfect film in the mean initial-state shift of the O other than a hydroxyl's within 4 Å of the defect at charge +1, in eV", "methods_and_checks": ["Plane-wave PAW DFT in VASP 6.6.1, with the potentials In_d, Ga_d_GW, Zn, O and H, at 450 eV, in a periodic amorphous cell of about 72 metal atoms, made self-consistent at the one k-point (¼, ¼, ¼). Each run begins with a rough one in PBEsol, which in a charged cell gives a BRMIX warning, as it starts from neutral atoms. Every run is a single point at a structure that r²SCAN relaxed in our DFT code, in a cell that a learned potential had quenched. A defect's structure is a minimum from a search about one site. It needn't be the lowest there, nor its charge the stable one. The cell has one defect for about 100 O, and a uniform background cancels any charge. Its O are matched to the perfect film's by the least movement, which also names any vacant site, and a distance from the defect is from the nearest of that site and its H. r²SCAN and LAK are meta-GGAs, and HSE06 is a screened hybrid. A shift is a core electron's binding energy, as XPS sees it, less its element's mean in the perfect cell. An initial-state shift has no hole, and is that of the depth of r²SCAN's 1s level, for the metals too. A shift with the hole comes from the cost in total energy of taking an electron from one atom's O 1s, In 3d, Ga 2p or Zn 2p shell and out of the cell, while the valence electrons relax, without spin, and the atoms and the other core electrons are held. That cost less the 1s level's depth is set against its mean over eight O, or two atoms of that metal, drawn at random from the perfect cell, and the difference is added to the initial-state shift. A defect's cell is aligned with the perfect one on the levels of the half of the atoms that lie furthest from the defect. The atoms described are any hydroxyl's O, the nearest metal to any H on metal and, where electrons are trapped, the nearby metal or pair of metals whose spheres gain most s electrons in r²SCAN. Beside an H, those must also match the metals that hold the electrons in our DFT code. If that leaves no O or no metal, the most changed one is added, which is that within 4 Å whose 1s level the defect moves most, up or down. In, Ga and Zn count as bonded to O within 2.65, 2.35 and 2.5 Å, and to H within 2.45, 2.2 and 2.25, and H to O within 1.3. An initial-state shift can have the wrong sign beside a defect: in our first 450 or so defects, r²SCAN's hole added 0.4 to 1.0 eV at a hydroxyl, and took 0.3 to 1.0 eV from a metal with trapped electrons, 0.2 ± 0.1 from a hydride's metal and 0.1 ± 0.2 from an O beside a vacancy. Beside a charged defect that was alone, with no free carriers, the shifts would be roughly 0.2 eV higher for each positive charge and lower for each negative one, which can be 100% of them, and that isn't added. The few drawn atoms leave the zero of the shifts with a hole unsure by about 0.04 eV, or 8% of a shift of 0.5 eV. In five defects' cells, a cutoff of 600 eV or four k-points moved r²SCAN's shifts by at most 0.01 eV, or 2% of their mean size. Between gases, such shifts were within about 5% of those of PySCF with all electrons, though each metal had only two or three gases. No larger cell was tried, and no second code has repeated a film. Against hydroxyls' measured O 1s shifts in eight crystalline hydroxides and oxyhydroxides, r²SCAN's were 14% (0.16 eV) off on average, mostly too small, which passes our bar of 25%. LAK's and HSE06's were 12% off. In amorphous InGaZnO₄, ZnGa₂O₄ and ZnAl₂O₄, seven separations of O 1s from a metal's line, less the same in that metal's own oxide, were 92% (0.23 eV) off in r²SCAN, which misses that bar, though the sources themselves scatter by 0.1 to 0.3 eV. The shifts of metal–metal bonds in GaSe and InSe had the right sign and were 33% too small, but are too few for a test. No shift at a vacancy or a hydride was checked."], "members": [{"member": "cell 1, site 118", "note": "Its form lies over another that a wider search found at its site.", "r²SCAN": 0.1}, {"member": "cell 1, site 132"}, {"member": "cell 1, site 136", "note": "Its form leaves a lasting rearrangement of the film.", "r²SCAN": 0.05}, {"member": "cell 1, site 142", "note": "Its form leaves a lasting rearrangement of the film.", "r²SCAN": 0.0}, {"member": "cell 2, site 124", "note": "Its form leaves a lasting rearrangement of the film.", "r²SCAN": -0.02}, {"member": "cell 2, site 80", "r²SCAN": 0.02}, {"member": "cell 2, site 98", "r²SCAN": 0.11}, {"member": "cell 3, site 106", "r²SCAN": 0.05}, {"member": "cell 3, site 118"}, {"member": "cell 3, site 125", "r²SCAN": 0.1}, {"member": "cell 3, site 150", "r²SCAN": 0.09}, {"member": "cell 4, site 139", "r²SCAN": 0.06}, {"member": "cell 4, site 81"}, {"member": "cell 4, site 84", "note": "Its form leaves a lasting rearrangement of the film.", "r²SCAN": 0.07}, {"member": "cell 4, site 90"}, {"member": "cell 5, site 151", "r²SCAN": 0.09}, {"member": "cell 5, site 157", "r²SCAN": 0.21}, {"member": "cell 5, site 161", "r²SCAN": 0.07}, {"member": "cell 5, site 163", "note": "Its form leaves a lasting rearrangement of the film. Its form lies over another that a wider search found at its site.", "r²SCAN": 0.1}, {"member": "cell 6, site 110", "r²SCAN": -0.01}, {"member": "cell 6, site 119", "r²SCAN": 0.1}, {"member": "cell 6, site 138"}, {"member": "cell 6, site 161"}, {"member": "cell 7, site 159"}, {"member": "cell 7, site 73"}, {"member": "cell 7, site 89", "r²SCAN": 0.09}, {"member": "cell 7, site 97"}, {"member": "cell 8, site 113", "note": "Its form leaves a lasting rearrangement of the film.", "r²SCAN": 0.08}, {"member": "cell 8, site 122", "note": "Its form leaves a lasting rearrangement of the film.", "r²SCAN": 0.16}, {"member": "cell 8, site 164", "r²SCAN": 0.18}, {"member": "cell 8, site 91", "r²SCAN": 0.21}]}, {"quantity": "the change from the perfect film in the number of the cell's O other than a hydroxyl's with an initial-state shift of over +0.8 eV at charge +1", "methods_and_checks": ["Plane-wave PAW DFT in VASP 6.6.1, with the potentials In_d, Ga_d_GW, Zn, O and H, at 450 eV, in a periodic amorphous cell of about 72 metal atoms, made self-consistent at the one k-point (¼, ¼, ¼). Each run begins with a rough one in PBEsol, which in a charged cell gives a BRMIX warning, as it starts from neutral atoms. Every run is a single point at a structure that r²SCAN relaxed in our DFT code, in a cell that a learned potential had quenched. A defect's structure is a minimum from a search about one site. It needn't be the lowest there, nor its charge the stable one. The cell has one defect for about 100 O, and a uniform background cancels any charge. Its O are matched to the perfect film's by the least movement, which also names any vacant site, and a distance from the defect is from the nearest of that site and its H. r²SCAN and LAK are meta-GGAs, and HSE06 is a screened hybrid. A shift is a core electron's binding energy, as XPS sees it, less its element's mean in the perfect cell. An initial-state shift has no hole, and is that of the depth of r²SCAN's 1s level, for the metals too. A shift with the hole comes from the cost in total energy of taking an electron from one atom's O 1s, In 3d, Ga 2p or Zn 2p shell and out of the cell, while the valence electrons relax, without spin, and the atoms and the other core electrons are held. That cost less the 1s level's depth is set against its mean over eight O, or two atoms of that metal, drawn at random from the perfect cell, and the difference is added to the initial-state shift. A defect's cell is aligned with the perfect one on the levels of the half of the atoms that lie furthest from the defect. The atoms described are any hydroxyl's O, the nearest metal to any H on metal and, where electrons are trapped, the nearby metal or pair of metals whose spheres gain most s electrons in r²SCAN. Beside an H, those must also match the metals that hold the electrons in our DFT code. If that leaves no O or no metal, the most changed one is added, which is that within 4 Å whose 1s level the defect moves most, up or down. In, Ga and Zn count as bonded to O within 2.65, 2.35 and 2.5 Å, and to H within 2.45, 2.2 and 2.25, and H to O within 1.3. An initial-state shift can have the wrong sign beside a defect: in our first 450 or so defects, r²SCAN's hole added 0.4 to 1.0 eV at a hydroxyl, and took 0.3 to 1.0 eV from a metal with trapped electrons, 0.2 ± 0.1 from a hydride's metal and 0.1 ± 0.2 from an O beside a vacancy. Beside a charged defect that was alone, with no free carriers, the shifts would be roughly 0.2 eV higher for each positive charge and lower for each negative one, which can be 100% of them, and that isn't added. The few drawn atoms leave the zero of the shifts with a hole unsure by about 0.04 eV, or 8% of a shift of 0.5 eV. In five defects' cells, a cutoff of 600 eV or four k-points moved r²SCAN's shifts by at most 0.01 eV, or 2% of their mean size. Between gases, such shifts were within about 5% of those of PySCF with all electrons, though each metal had only two or three gases. No larger cell was tried, and no second code has repeated a film. Against hydroxyls' measured O 1s shifts in eight crystalline hydroxides and oxyhydroxides, r²SCAN's were 14% (0.16 eV) off on average, mostly too small, which passes our bar of 25%. LAK's and HSE06's were 12% off. In amorphous InGaZnO₄, ZnGa₂O₄ and ZnAl₂O₄, seven separations of O 1s from a metal's line, less the same in that metal's own oxide, were 92% (0.23 eV) off in r²SCAN, which misses that bar, though the sources themselves scatter by 0.1 to 0.3 eV. The shifts of metal–metal bonds in GaSe and InSe had the right sign and were 33% too small, but are too few for a test. No shift at a vacancy or a hydride was checked."], "members": [{"member": "cell 1, site 118", "note": "Its form lies over another that a wider search found at its site.", "r²SCAN": 1.0}, {"member": "cell 1, site 132", "r²SCAN": 0.0}, {"member": "cell 1, site 136", "note": "Its form leaves a lasting rearrangement of the film.", "r²SCAN": 2.0}, {"member": "cell 1, site 142", "note": "Its form leaves a lasting rearrangement of the film.", "r²SCAN": 1.0}, {"member": "cell 2, site 124", "note": "Its form leaves a lasting rearrangement of the film.", "r²SCAN": 0.0}, {"member": "cell 2, site 80", "r²SCAN": -1.0}, {"member": "cell 2, site 98", "r²SCAN": -1.0}, {"member": "cell 3, site 106", "r²SCAN": 1.0}, {"member": "cell 3, site 118", "r²SCAN": 1.0}, {"member": "cell 3, site 125", "r²SCAN": 1.0}, {"member": "cell 3, site 150", "r²SCAN": 1.0}, {"member": "cell 4, site 139", "r²SCAN": 1.0}, {"member": "cell 4, site 81", "r²SCAN": 0.0}, {"member": "cell 4, site 84", "note": "Its form leaves a lasting rearrangement of the film.", "r²SCAN": 0.0}, {"member": "cell 4, site 90", "r²SCAN": 0.0}, {"member": "cell 5, site 151", "r²SCAN": 1.0}, {"member": "cell 5, site 157", "r²SCAN": 2.0}, {"member": "cell 5, site 161", "r²SCAN": 1.0}, {"member": "cell 5, site 163", "note": "Its form leaves a lasting rearrangement of the film. Its form lies over another that a wider search found at its site.", "r²SCAN": 1.0}, {"r²SCAN": 3.0}, {"member": "cell 6, site 110", "r²SCAN": 0.0}, {"member": "cell 6, site 119", "r²SCAN": 0.0}, {"member": "cell 6, site 138", "r²SCAN": 0.0}, {"member": "cell 6, site 161", "r²SCAN": 3.0}, {"member": "cell 7, site 159", "r²SCAN": 0.0}, {"member": "cell 7, site 73", "r²SCAN": 1.0}, {"member": "cell 7, site 89", "r²SCAN": -1.0}, {"member": "cell 7, site 97", "r²SCAN": -3.0}, {"member": "cell 8, site 113", "note": "Its form leaves a lasting rearrangement of the film.", "r²SCAN": -1.0}, {"member": "cell 8, site 122", "note": "Its form leaves a lasting rearrangement of the film.", "r²SCAN": -1.0}, {"member": "cell 8, site 164", "r²SCAN": 2.0}, {"member": "cell 8, site 91", "r²SCAN": 1.0}]}, {"quantity": "the Ga 2p shift of the nearest metal to an H on metal at charge −1, with the hole, in eV", "methods_and_checks": ["Plane-wave PAW DFT in VASP 6.6.1, with the potentials In_d, Ga_d_GW, Zn, O and H, at 450 eV, in a periodic amorphous cell of about 72 metal atoms, made self-consistent at the one k-point (¼, ¼, ¼). Each run begins with a rough one in PBEsol, which in a charged cell gives a BRMIX warning, as it starts from neutral atoms. Every run is a single point at a structure that r²SCAN relaxed in our DFT code, in a cell that a learned potential had quenched. A defect's structure is a minimum from a search about one site. It needn't be the lowest there, nor its charge the stable one. The cell has one defect for about 100 O, and a uniform background cancels any charge. Its O are matched to the perfect film's by the least movement, which also names any vacant site, and a distance from the defect is from the nearest of that site and its H. r²SCAN and LAK are meta-GGAs, and HSE06 is a screened hybrid. A shift is a core electron's binding energy, as XPS sees it, less its element's mean in the perfect cell. An initial-state shift has no hole, and is that of the depth of r²SCAN's 1s level, for the metals too. A shift with the hole comes from the cost in total energy of taking an electron from one atom's O 1s, In 3d, Ga 2p or Zn 2p shell and out of the cell, while the valence electrons relax, without spin, and the atoms and the other core electrons are held. That cost less the 1s level's depth is set against its mean over eight O, or two atoms of that metal, drawn at random from the perfect cell, and the difference is added to the initial-state shift. A defect's cell is aligned with the perfect one on the levels of the half of the atoms that lie furthest from the defect. The atoms described are any hydroxyl's O, the nearest metal to any H on metal and, where electrons are trapped, the nearby metal or pair of metals whose spheres gain most s electrons in r²SCAN. Beside an H, those must also match the metals that hold the electrons in our DFT code. If that leaves no O or no metal, the most changed one is added, which is that within 4 Å whose 1s level the defect moves most, up or down. In, Ga and Zn count as bonded to O within 2.65, 2.35 and 2.5 Å, and to H within 2.45, 2.2 and 2.25, and H to O within 1.3. An initial-state shift can have the wrong sign beside a defect: in our first 450 or so defects, r²SCAN's hole added 0.4 to 1.0 eV at a hydroxyl, and took 0.3 to 1.0 eV from a metal with trapped electrons, 0.2 ± 0.1 from a hydride's metal and 0.1 ± 0.2 from an O beside a vacancy. Beside a charged defect that was alone, with no free carriers, the shifts would be roughly 0.2 eV higher for each positive charge and lower for each negative one, which can be 100% of them, and that isn't added. The few drawn atoms leave the zero of the shifts with a hole unsure by about 0.04 eV, or 8% of a shift of 0.5 eV. In five defects' cells, a cutoff of 600 eV or four k-points moved r²SCAN's shifts by at most 0.01 eV, or 2% of their mean size. Between gases, such shifts were within about 5% of those of PySCF with all electrons, though each metal had only two or three gases. No larger cell was tried, and no second code has repeated a film. Against hydroxyls' measured O 1s shifts in eight crystalline hydroxides and oxyhydroxides, r²SCAN's were 14% (0.16 eV) off on average, mostly too small, which passes our bar of 25%. LAK's and HSE06's were 12% off. In amorphous InGaZnO₄, ZnGa₂O₄ and ZnAl₂O₄, seven separations of O 1s from a metal's line, less the same in that metal's own oxide, were 92% (0.23 eV) off in r²SCAN, which misses that bar, though the sources themselves scatter by 0.1 to 0.3 eV. The shifts of metal–metal bonds in GaSe and InSe had the right sign and were 33% too small, but are too few for a test. No shift at a vacancy or a hydride was checked."], "members": [{"member": "cell 1, site 118, Ga 26 (3 O and 1 H)", "note": "Its form leaves a lasting rearrangement of the film. Its form is of a sort that usually isn't the lowest at this charge.", "HSE06": -0.67}, {"member": "cell 1, site 132, Ga 20 (4 O and 1 H)", "note": "Its form leaves a lasting rearrangement of the film. Its form is of a sort that usually isn't the lowest at this charge.", "LAK": -0.35, "HSE06": -0.41}, {"member": "cell 1, site 136, Ga 48 (4 O and 1 H)", "note": "Its form leaves a lasting rearrangement of the film. Its form is of a sort that usually isn't the lowest at this charge.", "r²SCAN": 0.14, "LAK": 0.17, "HSE06": 0.13}, {"member": "cell 1, site 142, Ga 36 (4 O and 1 H)", "note": "Its form is of a sort that usually isn't the lowest at this charge.", "LAK": -0.5, "HSE06": -0.56}, {"member": "cell 4, site 84, Ga 20 (3 O and 1 H)", "note": "Its form leaves a lasting rearrangement of the film. Its form is of a sort that usually isn't the lowest at this charge.", "r²SCAN": -0.59, "HSE06": -0.64}, {"member": "cell 5, site 151, Ga 51 (3 O and 1 H)", "note": "Its form leaves a lasting rearrangement of the film. Its form is of a sort that usually isn't the lowest at this charge.", "LAK": -0.32, "HSE06": -0.33}, {"member": "cell 5, site 157, Ga 52 (3 O and 1 H)", "note": "Its form is of a sort that usually isn't the lowest at this charge.", "r²SCAN": 0.3, "LAK": 0.32, "HSE06": 0.25}, {"member": "cell 5, site 161, Ga 31 (3 O and 1 H)", "note": "Its form leaves a lasting rearrangement of the film. Its form is of a sort that usually isn't the lowest at this charge.", "r²SCAN": -0.59, "LAK": -0.62, "HSE06": -0.64}, {"member": "cell 6, site 119, Ga 39 (4 O and 1 H)", "note": "Its form is of a sort that usually isn't the lowest at this charge.", "r²SCAN": -0.64, "LAK": -0.6, "HSE06": -0.68}, {"member": "cell 6, site 138, Ga 29 (4 O and 1 H)", "note": "Its form leaves a lasting rearrangement of the film. Its form is of a sort that usually isn't the lowest at this charge.", "r²SCAN": 0.08, "LAK": 0.14, "HSE06": 0.08}, {"member": "cell 6, site 161, Ga 23 (4 O and 1 H)", "note": "Its form is of a sort that usually isn't the lowest at this charge.", "r²SCAN": -0.74, "LAK": -0.72, "HSE06": -0.79}, {"member": "cell 7, site 159, Ga 30 (3 O and 1 H)", "note": "Its form leaves a lasting rearrangement of the film. Its form is of a sort that usually isn't the lowest at this charge.", "r²SCAN": -0.18, "LAK": -0.21, "HSE06": -0.21}, {"member": "cell 7, site 97, Ga 19 (4 O and 1 H)", "note": "Its form is of a sort that usually isn't the lowest at this charge.", "HSE06": -0.32}, {"member": "cell 8, site 122, Ga 32 (3 O and 1 H)", "note": "Its form leaves a lasting rearrangement of the film. Its form is of a sort that usually isn't the lowest at this charge.", "r²SCAN": -0.1, "HSE06": -0.14}, {"member": "cell 8, site 91, Ga 51 (4 O and 1 H)", "note": "Its form is of a sort that usually isn't the lowest at this charge.", "r²SCAN": -0.06, "LAK": -0.06, "HSE06": -0.08}]}, {"quantity": "the Ga 2p shift of a metal with a share of the trapped electrons at charge −1 (with two electrons trapped on metals), with the hole, in eV", "methods_and_checks": ["Plane-wave PAW DFT in VASP 6.6.1, with the potentials In_d, Ga_d_GW, Zn, O and H, at 450 eV, in a periodic amorphous cell of about 72 metal atoms, made self-consistent at the one k-point (¼, ¼, ¼). Each run begins with a rough one in PBEsol, which in a charged cell gives a BRMIX warning, as it starts from neutral atoms. Every run is a single point at a structure that r²SCAN relaxed in our DFT code, in a cell that a learned potential had quenched. A defect's structure is a minimum from a search about one site. It needn't be the lowest there, nor its charge the stable one. The cell has one defect for about 100 O, and a uniform background cancels any charge. Its O are matched to the perfect film's by the least movement, which also names any vacant site, and a distance from the defect is from the nearest of that site and its H. r²SCAN and LAK are meta-GGAs, and HSE06 is a screened hybrid. A shift is a core electron's binding energy, as XPS sees it, less its element's mean in the perfect cell. An initial-state shift has no hole, and is that of the depth of r²SCAN's 1s level, for the metals too. A shift with the hole comes from the cost in total energy of taking an electron from one atom's O 1s, In 3d, Ga 2p or Zn 2p shell and out of the cell, while the valence electrons relax, without spin, and the atoms and the other core electrons are held. That cost less the 1s level's depth is set against its mean over eight O, or two atoms of that metal, drawn at random from the perfect cell, and the difference is added to the initial-state shift. A defect's cell is aligned with the perfect one on the levels of the half of the atoms that lie furthest from the defect. The atoms described are any hydroxyl's O, the nearest metal to any H on metal and, where electrons are trapped, the nearby metal or pair of metals whose spheres gain most s electrons in r²SCAN. Beside an H, those must also match the metals that hold the electrons in our DFT code. If that leaves no O or no metal, the most changed one is added, which is that within 4 Å whose 1s level the defect moves most, up or down. In, Ga and Zn count as bonded to O within 2.65, 2.35 and 2.5 Å, and to H within 2.45, 2.2 and 2.25, and H to O within 1.3. An initial-state shift can have the wrong sign beside a defect: in our first 450 or so defects, r²SCAN's hole added 0.4 to 1.0 eV at a hydroxyl, and took 0.3 to 1.0 eV from a metal with trapped electrons, 0.2 ± 0.1 from a hydride's metal and 0.1 ± 0.2 from an O beside a vacancy. Beside a charged defect that was alone, with no free carriers, the shifts would be roughly 0.2 eV higher for each positive charge and lower for each negative one, which can be 100% of them, and that isn't added. The few drawn atoms leave the zero of the shifts with a hole unsure by about 0.04 eV, or 8% of a shift of 0.5 eV. In five defects' cells, a cutoff of 600 eV or four k-points moved r²SCAN's shifts by at most 0.01 eV, or 2% of their mean size. Between gases, such shifts were within about 5% of those of PySCF with all electrons, though each metal had only two or three gases. No larger cell was tried, and no second code has repeated a film. Against hydroxyls' measured O 1s shifts in eight crystalline hydroxides and oxyhydroxides, r²SCAN's were 14% (0.16 eV) off on average, mostly too small, which passes our bar of 25%. LAK's and HSE06's were 12% off. In amorphous InGaZnO₄, ZnGa₂O₄ and ZnAl₂O₄, seven separations of O 1s from a metal's line, less the same in that metal's own oxide, were 92% (0.23 eV) off in r²SCAN, which misses that bar, though the sources themselves scatter by 0.1 to 0.3 eV. The shifts of metal–metal bonds in GaSe and InSe had the right sign and were 33% too small, but are too few for a test. No shift at a vacancy or a hydride was checked."], "members": [{"member": "cell 1, site 118, Ga 47 (3 O)", "note": "Its form is of a sort that in HSE06 is almost never as stable as charge +1, except in Ga-rich films with no In.", "LAK": -0.48, "HSE06": -0.5}, {"member": "cell 1, site 136, Ga 41 (4 O)", "note": "Its form is of a sort that in HSE06 is almost never as stable as charge +1, except in Ga-rich films with no In.", "r²SCAN": -0.85, "LAK": -0.86, "HSE06": -0.95}, {"member": "cell 2, site 124, Ga 46 (3 O)", "note": "Its form leaves a lasting rearrangement of the film. Its form lies over another that a wider search found at its site. Its form is of a sort that in HSE06 is almost never as stable as charge +1, except in Ga-rich films with no In.", "r²SCAN": -0.17, "LAK": -0.23, "HSE06": -0.17}, {"member": "cell 2, site 124, from a search of the whole cell, Ga 35 (3 O)", "note": "Its form leaves a lasting rearrangement of the film. Its form is of a sort that in HSE06 is almost never as stable as charge +1, except in Ga-rich films with no In.", "r²SCAN": -0.48, "LAK": -0.53, "HSE06": -0.52}, {"member": "cell 2, site 124, from a search of the whole cell, Ga 47 (3 O)", "note": "Its form leaves a lasting rearrangement of the film. Its form is of a sort that in HSE06 is almost never as stable as charge +1, except in Ga-rich films with no In.", "r²SCAN": -0.21, "LAK": -0.23}, {"member": "cell 2, site 126, Ga 46 (3 O)", "note": "Its form leaves a lasting rearrangement of the film. Its form is of a sort that in HSE06 is almost never as stable as charge +1, except in Ga-rich films with no In.", "r²SCAN": -0.1, "HSE06": -0.09}, {"member": "cell 2, site 80, Ga 40 (3 O)", "note": "Its form is shallow in r²SCAN, and may ionise in a larger cell. Its form leaves a lasting rearrangement of the film. Its form is of a sort that in HSE06 is almost never as stable as charge +1, except in Ga-rich films with no In.", "r²SCAN": -0.91, "LAK": -0.99, "HSE06": -1.01}, {"member": "cell 3, site 125, Ga 47 (3 O)", "note": "Its form is shallow in r²SCAN, and may ionise in a larger cell. Its form lies over another that a wider search found at its site. Its form is of a sort that in HSE06 is almost never as stable as charge +1, except in Ga-rich films with no In.", "r²SCAN": -1.01, "LAK": -1.0, "HSE06": -1.16}, {"member": "cell 4, site 139, Ga 42 (3 O)", "note": "Its form leaves a lasting rearrangement of the film. Its form is of a sort that in HSE06 is almost never as stable as charge +1, except in Ga-rich films with no In.", "r²SCAN": -0.48, "LAK": -0.53, "HSE06": -0.52}, {"member": "cell 4, site 90, Ga 23 (4 O)", "note": "Its form leaves a lasting rearrangement of the film. Its form is of a sort that in HSE06 is almost never as stable as charge +1, except in Ga-rich films with no In.", "LAK": -0.41}, {"member": "cell 5, site 151, Ga 51 (3 O)", "note": "Its form leaves a lasting rearrangement of the film. Its form is of a sort that in HSE06 is almost never as stable as charge +1, except in Ga-rich films with no In.", "r²SCAN": -0.47, "LAK": -0.5}, {"member": "cell 5, site 157, Ga 33 (3 O)", "note": "Its form leaves a lasting rearrangement of the film. Its form is of a sort that in HSE06 is almost never as stable as charge +1, except in Ga-rich films with no In.", "r²SCAN": 0.04, "LAK": 0.03, "HSE06": 0.0}, {"member": "cell 5, site 157, Ga 47 (3 O)", "note": "Its form leaves a lasting rearrangement of the film. Its form is of a sort that in HSE06 is almost never as stable as charge +1, except in Ga-rich films with no In.", "r²SCAN": -0.56, "HSE06": -0.64}, {"member": "cell 6, site 110, Ga 29 (3 O)", "note": "Its form leaves a lasting rearrangement of the film. Its form is of a sort that in HSE06 is almost never as stable as charge +1, except in Ga-rich films with no In.", "r²SCAN": -0.03, "LAK": -0.03, "HSE06": -0.03}, {"member": "cell 7, site 159, Ga 31 (3 O)", "note": "Its form leaves a lasting rearrangement of the film. Its form is of a sort that in HSE06 is almost never as stable as charge +1, except in Ga-rich films with no In.", "r²SCAN": -1.13, "LAK": -1.23, "HSE06": -1.23}, {"member": "cell 7, site 97, Ga 38 (3 O)", "note": "Its form is of a sort that in HSE06 is almost never as stable as charge +1, except in Ga-rich films with no In.", "LAK": -0.66, "HSE06": -0.67}, {"note": "Its form leaves a lasting rearrangement of the film. Its form is of a sort that in HSE06 is almost never as stable as charge +1, except in Ga-rich films with no In.", "r²SCAN": -0.08, "HSE06": -0.09}]}, {"quantity": "the O 1s shift of the most changed O within 4 Å at charge −1, with the hole, in eV", "methods_and_checks": ["Plane-wave PAW DFT in VASP 6.6.1, with the potentials In_d, Ga_d_GW, Zn, O and H, at 450 eV, in a periodic amorphous cell of about 72 metal atoms, made self-consistent at the one k-point (¼, ¼, ¼). Each run begins with a rough one in PBEsol, which in a charged cell gives a BRMIX warning, as it starts from neutral atoms. Every run is a single point at a structure that r²SCAN relaxed in our DFT code, in a cell that a learned potential had quenched. A defect's structure is a minimum from a search about one site. It needn't be the lowest there, nor its charge the stable one. The cell has one defect for about 100 O, and a uniform background cancels any charge. Its O are matched to the perfect film's by the least movement, which also names any vacant site, and a distance from the defect is from the nearest of that site and its H. r²SCAN and LAK are meta-GGAs, and HSE06 is a screened hybrid. A shift is a core electron's binding energy, as XPS sees it, less its element's mean in the perfect cell. An initial-state shift has no hole, and is that of the depth of r²SCAN's 1s level, for the metals too. A shift with the hole comes from the cost in total energy of taking an electron from one atom's O 1s, In 3d, Ga 2p or Zn 2p shell and out of the cell, while the valence electrons relax, without spin, and the atoms and the other core electrons are held. That cost less the 1s level's depth is set against its mean over eight O, or two atoms of that metal, drawn at random from the perfect cell, and the difference is added to the initial-state shift. A defect's cell is aligned with the perfect one on the levels of the half of the atoms that lie furthest from the defect. The atoms described are any hydroxyl's O, the nearest metal to any H on metal and, where electrons are trapped, the nearby metal or pair of metals whose spheres gain most s electrons in r²SCAN. Beside an H, those must also match the metals that hold the electrons in our DFT code. If that leaves no O or no metal, the most changed one is added, which is that within 4 Å whose 1s level the defect moves most, up or down. In, Ga and Zn count as bonded to O within 2.65, 2.35 and 2.5 Å, and to H within 2.45, 2.2 and 2.25, and H to O within 1.3. An initial-state shift can have the wrong sign beside a defect: in our first 450 or so defects, r²SCAN's hole added 0.4 to 1.0 eV at a hydroxyl, and took 0.3 to 1.0 eV from a metal with trapped electrons, 0.2 ± 0.1 from a hydride's metal and 0.1 ± 0.2 from an O beside a vacancy. Beside a charged defect that was alone, with no free carriers, the shifts would be roughly 0.2 eV higher for each positive charge and lower for each negative one, which can be 100% of them, and that isn't added. The few drawn atoms leave the zero of the shifts with a hole unsure by about 0.04 eV, or 8% of a shift of 0.5 eV. In five defects' cells, a cutoff of 600 eV or four k-points moved r²SCAN's shifts by at most 0.01 eV, or 2% of their mean size. Between gases, such shifts were within about 5% of those of PySCF with all electrons, though each metal had only two or three gases. No larger cell was tried, and no second code has repeated a film. Against hydroxyls' measured O 1s shifts in eight crystalline hydroxides and oxyhydroxides, r²SCAN's were 14% (0.16 eV) off on average, mostly too small, which passes our bar of 25%. LAK's and HSE06's were 12% off. In amorphous InGaZnO₄, ZnGa₂O₄ and ZnAl₂O₄, seven separations of O 1s from a metal's line, less the same in that metal's own oxide, were 92% (0.23 eV) off in r²SCAN, which misses that bar, though the sources themselves scatter by 0.1 to 0.3 eV. The shifts of metal–metal bonds in GaSe and InSe had the right sign and were 33% too small, but are too few for a test. No shift at a vacancy or a hydride was checked."], "members": [{"member": "cell 1, site 118, O 155 (Ga2Zn2)", "note": "Its form leaves a lasting rearrangement of the film. Its form is of a sort that usually isn't the lowest at this charge.", "r²SCAN": 0.31, "LAK": 0.28, "HSE06": 0.32}, {"member": "cell 1, site 132, O 159 (InGa2Zn)", "note": "Its form leaves a lasting rearrangement of the film. Its form is of a sort that usually isn't the lowest at this charge.", "r²SCAN": -0.3, "LAK": -0.34, "HSE06": -0.33}, {"member": "cell 1, site 136, O 136 (Ga3Zn)", "note": "Its form leaves a lasting rearrangement of the film. Its form is of a sort that usually isn't the lowest at this charge.", "LAK": 0.23}, {"member": "cell 1, site 142, O 79 (InGa2)", "note": "Its form is of a sort that usually isn't the lowest at this charge.", "LAK": -0.14}, {"member": "cell 2, site 124, O 83 (In2Ga2)", "note": "Its form is of a sort that usually isn't the lowest at this charge.", "r²SCAN": -0.16, "LAK": -0.13, "HSE06": -0.17}, {"member": "cell 2, site 80, O 87 (InGa2)", "note": "Its form is of a sort that usually isn't the lowest at this charge.", "r²SCAN": -0.72, "LAK": -0.74, "HSE06": -0.74}, {"member": "cell 2, site 98, O 98 (InGa2Zn)", "note": "Its form leaves a lasting rearrangement of the film. Its form is of a sort that usually isn't the lowest at this charge.", "r²SCAN": 0.03, "LAK": 0.02, "HSE06": 0.05}, {"member": "cell 3, site 106, O 156 (In2Ga)", "note": "Its form is of a sort that usually isn't the lowest at this charge.", "r²SCAN": -0.57, "LAK": -0.58, "HSE06": -0.58}, {"member": "cell 3, site 118, O 141 (In3Zn)", "note": "Its form is of a sort that usually isn't the lowest at this charge.", "r²SCAN": -0.85, "LAK": -0.88, "HSE06": -0.86}, {"member": "cell 3, site 125, O 140 (InGa2)", "note": "Its form leaves a lasting rearrangement of the film. Its form is of a sort that usually isn't the lowest at this charge.", "HSE06": -0.3}, {"member": "cell 3, site 150, O 147 (GaZn2)", "note": "Its form leaves a lasting rearrangement of the film. Its form is of a sort that usually isn't the lowest at this charge.", "r²SCAN": -0.83, "LAK": -0.84, "HSE06": -0.89}, {"member": "cell 4, site 139, O 127 (In2GaZn)", "note": "Its form leaves a lasting rearrangement of the film. Its form is of a sort that usually isn't the lowest at this charge.", "r²SCAN": 0.02, "LAK": 0.02, "HSE06": 0.0}, {"member": "cell 4, site 81, O 77 (In2Zn2)", "note": "Its form is of a sort that usually isn't the lowest at this charge.", "LAK": -0.53, "HSE06": -0.54}, {"member": "cell 4, site 84, O 99 (Ga2)", "note": "Its form leaves a lasting rearrangement of the film. Its form is of a sort that usually isn't the lowest at this charge.", "r²SCAN": -0.68, "LAK": -0.65, "HSE06": -0.72}, {"member": "cell 4, site 90, O 119 (InGa2)", "note": "Its form leaves a lasting rearrangement of the film. Its form is of a sort that usually isn't the lowest at this charge.", "r²SCAN": -0.81, "LAK": -0.83, "HSE06": -0.84}, {"member": "cell 5, site 151, O 151 (InGaZn)", "note": "Its form leaves a lasting rearrangement of the film. Its form is of a sort that usually isn't the lowest at this charge.", "r²SCAN": -0.42, "LAK": -0.44, "HSE06": -0.42}, {"member": "cell 5, site 157, O 169 (InGa2Zn)", "note": "Its form is of a sort that usually isn't the lowest at this charge.", "r²SCAN": 0.75, "LAK": 0.76, "HSE06": 0.77}, {"member": "cell 5, site 161, O 117 (InGaZn)", "note": "Its form leaves a lasting rearrangement of the film. Its form is of a sort that usually isn't the lowest at this charge.", "r²SCAN": -0.23, "LAK": -0.2, "HSE06": -0.23}, {"note": "Its form is of a sort that usually isn't the lowest at this charge.", "r²SCAN": -0.49, "HSE06": -0.53}, {"member": "cell 6, site 110, O 110 (InGaZn)", "note": "Its form is of a sort that usually isn't the lowest at this charge.", "r²SCAN": -0.34, "LAK": -0.33}, {"member": "cell 6, site 119, O 155 (Ga2Zn)", "note": "Its form is of a sort that usually isn't the lowest at this charge.", "r²SCAN": -0.57, "LAK": -0.56, "HSE06": -0.6}, {"member": "cell 6, site 138, O 129 (Ga3Zn)", "note": "Its form leaves a lasting rearrangement of the film. Its form is of a sort that usually isn't the lowest at this charge.", "r²SCAN": 0.7, "LAK": 0.7, "HSE06": 0.73}, {"member": "cell 6, site 161, O 144 (Ga2Zn)", "note": "Its form is of a sort that usually isn't the lowest at this charge.", "r²SCAN": -0.06, "LAK": -0.06, "HSE06": -0.06}, {"member": "cell 7, site 159, O 162 (Ga2Zn)", "note": "Its form leaves a lasting rearrangement of the film. Its form is of a sort that usually isn't the lowest at this charge.", "r²SCAN": -0.47, "LAK": -0.49, "HSE06": -0.5}, {"member": "cell 7, site 73, O 137 (Ga2Zn)", "note": "Its form leaves a lasting rearrangement of the film. Its form is of a sort that usually isn't the lowest at this charge.", "r²SCAN": -0.47, "LAK": -0.52, "HSE06": -0.48}, {"member": "cell 7, site 89, O 96 (InGa2Zn)", "note": "Its form is of a sort that usually isn't the lowest at this charge.", "r²SCAN": -0.45, "HSE06": -0.47}, {"member": "cell 7, site 97, O 81 (Ga2Zn)", "note": "Its form is of a sort that usually isn't the lowest at this charge.", "r²SCAN": -0.22, "LAK": -0.22, "HSE06": -0.25}, {"member": "cell 8, site 113, O 81 (Ga3)", "note": "Its form leaves a lasting rearrangement of the film. Its form is of a sort that usually isn't the lowest at this charge.", "r²SCAN": -0.49}, {"member": "cell 8, site 122, O 106 (Ga3)", "note": "Its form leaves a lasting rearrangement of the film. Its form is of a sort that usually isn't the lowest at this charge.", "r²SCAN": 0.7, "LAK": 0.72, "HSE06": 0.73}, {"note": "Its form leaves a lasting rearrangement of the film. Its form is of a sort that usually isn't the lowest at this charge.", "r²SCAN": -0.21, "LAK": -0.27, "HSE06": -0.25}, {"member": "cell 8, site 91, O 79 (Ga2Zn2)", "note": "Its form is of a sort that usually isn't the lowest at this charge.", "r²SCAN": 0.25, "LAK": 0.22, "HSE06": 0.25}]}, {"quantity": "the O 1s shift of a hydroxyl's O at charge +1, with the hole, in eV", "methods_and_checks": ["Plane-wave PAW DFT in VASP 6.6.1, with the potentials In_d, Ga_d_GW, Zn, O and H, at 450 eV, in a periodic amorphous cell of about 72 metal atoms, made self-consistent at the one k-point (¼, ¼, ¼). Each run begins with a rough one in PBEsol, which in a charged cell gives a BRMIX warning, as it starts from neutral atoms. Every run is a single point at a structure that r²SCAN relaxed in our DFT code, in a cell that a learned potential had quenched. A defect's structure is a minimum from a search about one site. It needn't be the lowest there, nor its charge the stable one. The cell has one defect for about 100 O, and a uniform background cancels any charge. Its O are matched to the perfect film's by the least movement, which also names any vacant site, and a distance from the defect is from the nearest of that site and its H. r²SCAN and LAK are meta-GGAs, and HSE06 is a screened hybrid. A shift is a core electron's binding energy, as XPS sees it, less its element's mean in the perfect cell. An initial-state shift has no hole, and is that of the depth of r²SCAN's 1s level, for the metals too. A shift with the hole comes from the cost in total energy of taking an electron from one atom's O 1s, In 3d, Ga 2p or Zn 2p shell and out of the cell, while the valence electrons relax, without spin, and the atoms and the other core electrons are held. That cost less the 1s level's depth is set against its mean over eight O, or two atoms of that metal, drawn at random from the perfect cell, and the difference is added to the initial-state shift. A defect's cell is aligned with the perfect one on the levels of the half of the atoms that lie furthest from the defect. The atoms described are any hydroxyl's O, the nearest metal to any H on metal and, where electrons are trapped, the nearby metal or pair of metals whose spheres gain most s electrons in r²SCAN. Beside an H, those must also match the metals that hold the electrons in our DFT code. If that leaves no O or no metal, the most changed one is added, which is that within 4 Å whose 1s level the defect moves most, up or down. In, Ga and Zn count as bonded to O within 2.65, 2.35 and 2.5 Å, and to H within 2.45, 2.2 and 2.25, and H to O within 1.3. An initial-state shift can have the wrong sign beside a defect: in our first 450 or so defects, r²SCAN's hole added 0.4 to 1.0 eV at a hydroxyl, and took 0.3 to 1.0 eV from a metal with trapped electrons, 0.2 ± 0.1 from a hydride's metal and 0.1 ± 0.2 from an O beside a vacancy. Beside a charged defect that was alone, with no free carriers, the shifts would be roughly 0.2 eV higher for each positive charge and lower for each negative one, which can be 100% of them, and that isn't added. The few drawn atoms leave the zero of the shifts with a hole unsure by about 0.04 eV, or 8% of a shift of 0.5 eV. In five defects' cells, a cutoff of 600 eV or four k-points moved r²SCAN's shifts by at most 0.01 eV, or 2% of their mean size. Between gases, such shifts were within about 5% of those of PySCF with all electrons, though each metal had only two or three gases. No larger cell was tried, and no second code has repeated a film. Against hydroxyls' measured O 1s shifts in eight crystalline hydroxides and oxyhydroxides, r²SCAN's were 14% (0.16 eV) off on average, mostly too small, which passes our bar of 25%. LAK's and HSE06's were 12% off. In amorphous InGaZnO₄, ZnGa₂O₄ and ZnAl₂O₄, seven separations of O 1s from a metal's line, less the same in that metal's own oxide, were 92% (0.23 eV) off in r²SCAN, which misses that bar, though the sources themselves scatter by 0.1 to 0.3 eV. The shifts of metal–metal bonds in GaSe and InSe had the right sign and were 33% too small, but are too few for a test. No shift at a vacancy or a hydride was checked."], "members": [{"member": "cell 1, site 118, O 160 (Ga2)", "note": "Its form lies over another that a wider search found at its site.", "r²SCAN": 2.0, "LAK": 2.12, "HSE06": 2.02}, {"member": "cell 1, site 132, O 72 (Ga2Zn)", "r²SCAN": 1.01, "LAK": 1.1, "HSE06": 1.0}, {"member": "cell 1, site 136, O 139 (Ga2)", "note": "Its form leaves a lasting rearrangement of the film.", "r²SCAN": 1.34, "LAK": 1.47, "HSE06": 1.35}, {"member": "cell 1, site 142, O 95 (InZn2)", "note": "Its form leaves a lasting rearrangement of the film.", "r²SCAN": 1.09, "LAK": 1.2, "HSE06": 1.09}, {"member": "cell 2, site 124, O 83 (In2)", "note": "Its form leaves a lasting rearrangement of the film.", "r²SCAN": 0.88, "LAK": 1.04, "HSE06": 0.89}, {"member": "cell 2, site 80, O 77 (In2Ga)", "r²SCAN": 1.27, "LAK": 1.41, "HSE06": 1.28}, {"member": "cell 2, site 98, O 98 (InGa)", "r²SCAN": 0.98, "LAK": 1.09, "HSE06": 1.0}, {"member": "cell 3, site 106, O 107 (In2)", "r²SCAN": 0.75, "LAK": 0.92, "HSE06": 0.75}, {"member": "cell 3, site 118, O 84 (GaZn)", "r²SCAN": 1.41, "LAK": 1.54, "HSE06": 1.43}, {"member": "cell 3, site 125, O 74 (Zn2)", "r²SCAN": 1.32, "LAK": 1.46, "HSE06": 1.3}, {"member": "cell 3, site 150, O 120 (In2Zn)", "r²SCAN": 1.01, "LAK": 1.13, "HSE06": 1.0}, {"member": "cell 4, site 139, O 76 (GaZn2)", "r²SCAN": 1.93, "LAK": 2.06, "HSE06": 1.95}, {"member": "cell 4, site 81, O 158 (InGaZn)", "r²SCAN": 2.34, "LAK": 2.46, "HSE06": 2.39}, {"member": "cell 4, site 84, O 101 (InGa)", "note": "Its form leaves a lasting rearrangement of the film.", "r²SCAN": 1.27, "LAK": 1.4, "HSE06": 1.29}, {"member": "cell 4, site 90, O 90 (Zn3)", "r²SCAN": 1.71, "LAK": 1.8, "HSE06": 1.7}, {"member": "cell 5, site 151, O 120 (GaZn)", "r²SCAN": 1.1, "LAK": 1.21, "HSE06": 1.1}, {"member": "cell 5, site 157, O 157 (In2Zn)", "r²SCAN": 1.43, "LAK": 1.59, "HSE06": 1.46}, {"member": "cell 5, site 161, O 153 (Ga2)", "r²SCAN": 2.2, "LAK": 2.33, "HSE06": 2.24}, {"note": "Its form leaves a lasting rearrangement of the film. Its form lies over another that a wider search found at its site.", "r²SCAN": 2.1, "LAK": 2.23, "HSE06": 2.14}, {"r²SCAN": 2.12, "LAK": 2.24, "HSE06": 2.16}, {"member": "cell 6, site 110, O 132 (GaZn)", "r²SCAN": 1.55, "LAK": 1.7, "HSE06": 1.57}, {"member": "cell 6, site 119, O 83 (InGa)", "r²SCAN": 1.53, "LAK": 1.66, "HSE06": 1.57}, {"member": "cell 6, site 138, O 116 (Ga2)", "r²SCAN": 1.28, "LAK": 1.39, "HSE06": 1.3}, {"member": "cell 6, site 161, O 161 (GaZn)", "r²SCAN": 1.98, "LAK": 2.11, "HSE06": 2.02}, {"member": "cell 7, site 159, O 159 (Ga2)", "r²SCAN": 1.23, "LAK": 1.35, "HSE06": 1.25}, {"member": "cell 7, site 73, O 158 (InGa)", "r²SCAN": 1.55, "LAK": 1.69, "HSE06": 1.59}, {"member": "cell 7, site 89, O 168 (In2Zn)", "r²SCAN": 1.55, "LAK": 1.68, "HSE06": 1.59}, {"member": "cell 7, site 97, O 161 (InGaZn)", "r²SCAN": 0.97, "LAK": 1.09, "HSE06": 0.97}, {"member": "cell 8, site 113, O 158 (GaZn)", "note": "Its form leaves a lasting rearrangement of the film.", "r²SCAN": 1.18, "LAK": 1.29, "HSE06": 1.2}, {"member": "cell 8, site 122, O 122 (Ga2)", "note": "Its form leaves a lasting rearrangement of the film.", "r²SCAN": 2.03, "LAK": 2.18, "HSE06": 2.08}, {"r²SCAN": 1.75, "LAK": 1.85, "HSE06": 1.78}, {"member": "cell 8, site 91, O 103 (InGa)", "r²SCAN": 1.72, "LAK": 1.86, "HSE06": 1.75}], "agreement": {"margin": 0.05, "all methods": {"on_each_member's_sign": {"agree": 32, "disagree": 0}, "on_each_pair's_order": {"agree": 458, "disagree": 0, "too_close_to_tell": 38}}, "LAK against r²SCAN": {"on_each_member's_sign": {"agree": 32, "disagree": 0}, "on_each_pair's_order": {"agree": 460, "disagree": 0, "too_close_to_tell": 36}, "mean_difference": 0.127, "mean_absolute_difference_as_percent_of_the_mean_size": 8.6, "mean_absolute_difference_in_changes_between_members_as_percent_of_their_mean_size": 4.2}, "HSE06 against r²SCAN": {"on_each_member's_sign": {"agree": 32, "disagree": 0}, "on_each_pair's_order": {"agree": 461, "disagree": 0, "too_close_to_tell": 35}, "mean_difference": 0.0197, "mean_absolute_difference_as_percent_of_the_mean_size": 1.5, "mean_absolute_difference_in_changes_between_members_as_percent_of_their_mean_size": 4.3}}}, {"quantity": "the O 1s shift of a hydroxyl's O at charge −1 (with two electrons trapped on metals), with the hole, in eV", "methods_and_checks": ["Plane-wave PAW DFT in VASP 6.6.1, with the potentials In_d, Ga_d_GW, Zn, O and H, at 450 eV, in a periodic amorphous cell of about 72 metal atoms, made self-consistent at the one k-point (¼, ¼, ¼). Each run begins with a rough one in PBEsol, which in a charged cell gives a BRMIX warning, as it starts from neutral atoms. Every run is a single point at a structure that r²SCAN relaxed in our DFT code, in a cell that a learned potential had quenched. A defect's structure is a minimum from a search about one site. It needn't be the lowest there, nor its charge the stable one. The cell has one defect for about 100 O, and a uniform background cancels any charge. Its O are matched to the perfect film's by the least movement, which also names any vacant site, and a distance from the defect is from the nearest of that site and its H. r²SCAN and LAK are meta-GGAs, and HSE06 is a screened hybrid. A shift is a core electron's binding energy, as XPS sees it, less its element's mean in the perfect cell. An initial-state shift has no hole, and is that of the depth of r²SCAN's 1s level, for the metals too. A shift with the hole comes from the cost in total energy of taking an electron from one atom's O 1s, In 3d, Ga 2p or Zn 2p shell and out of the cell, while the valence electrons relax, without spin, and the atoms and the other core electrons are held. That cost less the 1s level's depth is set against its mean over eight O, or two atoms of that metal, drawn at random from the perfect cell, and the difference is added to the initial-state shift. A defect's cell is aligned with the perfect one on the levels of the half of the atoms that lie furthest from the defect. The atoms described are any hydroxyl's O, the nearest metal to any H on metal and, where electrons are trapped, the nearby metal or pair of metals whose spheres gain most s electrons in r²SCAN. Beside an H, those must also match the metals that hold the electrons in our DFT code. If that leaves no O or no metal, the most changed one is added, which is that within 4 Å whose 1s level the defect moves most, up or down. In, Ga and Zn count as bonded to O within 2.65, 2.35 and 2.5 Å, and to H within 2.45, 2.2 and 2.25, and H to O within 1.3. An initial-state shift can have the wrong sign beside a defect: in our first 450 or so defects, r²SCAN's hole added 0.4 to 1.0 eV at a hydroxyl, and took 0.3 to 1.0 eV from a metal with trapped electrons, 0.2 ± 0.1 from a hydride's metal and 0.1 ± 0.2 from an O beside a vacancy. Beside a charged defect that was alone, with no free carriers, the shifts would be roughly 0.2 eV higher for each positive charge and lower for each negative one, which can be 100% of them, and that isn't added. The few drawn atoms leave the zero of the shifts with a hole unsure by about 0.04 eV, or 8% of a shift of 0.5 eV. In five defects' cells, a cutoff of 600 eV or four k-points moved r²SCAN's shifts by at most 0.01 eV, or 2% of their mean size. Between gases, such shifts were within about 5% of those of PySCF with all electrons, though each metal had only two or three gases. No larger cell was tried, and no second code has repeated a film. Against hydroxyls' measured O 1s shifts in eight crystalline hydroxides and oxyhydroxides, r²SCAN's were 14% (0.16 eV) off on average, mostly too small, which passes our bar of 25%. LAK's and HSE06's were 12% off. In amorphous InGaZnO₄, ZnGa₂O₄ and ZnAl₂O₄, seven separations of O 1s from a metal's line, less the same in that metal's own oxide, were 92% (0.23 eV) off in r²SCAN, which misses that bar, though the sources themselves scatter by 0.1 to 0.3 eV. The shifts of metal–metal bonds in GaSe and InSe had the right sign and were 33% too small, but are too few for a test. No shift at a vacancy or a hydride was checked."], "members": [{"member": "cell 1, site 118, O 96 (Ga2)", "note": "Its form is of a sort that in HSE06 is almost never as stable as charge +1, except in Ga-rich films with no In.", "r²SCAN": 1.77, "LAK": 1.88, "HSE06": 1.78}, {"member": "cell 1, site 132, O 74 (GaZn)", "note": "Its form is of a sort that in HSE06 is almost never as stable as charge +1, except in Ga-rich films with no In.", "r²SCAN": 1.31, "LAK": 1.44, "HSE06": 1.3}, {"member": "cell 1, site 136, O 89 (InGa2)", "note": "Its form is of a sort that in HSE06 is almost never as stable as charge +1, except in Ga-rich films with no In.", "r²SCAN": 0.23, "LAK": 0.34, "HSE06": 0.17}, {"member": "cell 1, site 142, O 106 (In2Ga)", "note": "Its form leaves a lasting rearrangement of the film. Its form is of a sort that in HSE06 is almost never as stable as charge +1, except in Ga-rich films with no In.", "r²SCAN": 0.98, "LAK": 1.08, "HSE06": 0.97}, {"member": "cell 2, site 124, O 84 (InGa)", "note": "Its form leaves a lasting rearrangement of the film. Its form lies over another that a wider search found at its site. Its form is of a sort that in HSE06 is almost never as stable as charge +1, except in Ga-rich films with no In.", "r²SCAN": 1.07, "LAK": 1.22, "HSE06": 1.06}, {"member": "cell 2, site 124, from a search of the whole cell, O 83 (In3)", "note": "Its form leaves a lasting rearrangement of the film. Its form is of a sort that in HSE06 is almost never as stable as charge +1, except in Ga-rich films with no In.", "r²SCAN": 1.05, "LAK": 1.21, "HSE06": 1.07}, {"member": "cell 2, site 126, O 83 (In2Ga)", "note": "Its form leaves a lasting rearrangement of the film. Its form is of a sort that in HSE06 is almost never as stable as charge +1, except in Ga-rich films with no In.", "r²SCAN": 1.45, "LAK": 1.58, "HSE06": 1.46}, {"member": "cell 2, site 80, O 151 (InGa)", "note": "Its form is shallow in r²SCAN, and may ionise in a larger cell. Its form leaves a lasting rearrangement of the film. Its form is of a sort that in HSE06 is almost never as stable as charge +1, except in Ga-rich films with no In.", "r²SCAN": 0.71, "HSE06": 0.67}, {"member": "cell 2, site 98, O 98 (InGa)", "note": "Its form leaves a lasting rearrangement of the film. Its form is of a sort that in HSE06 is almost never as stable as charge +1, except in Ga-rich films with no In.", "r²SCAN": 1.06, "LAK": 1.18, "HSE06": 1.08}, {"member": "cell 3, site 106, O 121 (In2)", "note": "Its form is shallow in r²SCAN, and may ionise in a larger cell. Its form leaves a lasting rearrangement of the film. Its form lies over another that a wider search found at its site. Its form is of a sort that in HSE06 is almost never as stable as charge +1, except in Ga-rich films with no In.", "r²SCAN": 0.57, "LAK": 0.7, "HSE06": 0.56}, {"member": "cell 3, site 118, O 141 (In2Zn)", "note": "Its form is of a sort that in HSE06 is almost never as stable as charge +1, except in Ga-rich films with no In.", "r²SCAN": 0.62, "LAK": 0.72, "HSE06": 0.59}, {"member": "cell 3, site 125, O 149 (GaZn)", "note": "Its form is shallow in r²SCAN, and may ionise in a larger cell. Its form lies over another that a wider search found at its site. Its form is of a sort that in HSE06 is almost never as stable as charge +1, except in Ga-rich films with no In.", "r²SCAN": 0.38, "LAK": 0.43, "HSE06": 0.32}, {"member": "cell 3, site 150, O 148 (InGa)", "note": "Its form is shallow in r²SCAN, and may ionise in a larger cell. Its form is of a sort that in HSE06 is almost never as stable as charge +1, except in Ga-rich films with no In.", "r²SCAN": -0.06, "LAK": 0.05, "HSE06": -0.14}, {"member": "cell 4, site 139, O 153 (GaZn)", "note": "Its form leaves a lasting rearrangement of the film. Its form is of a sort that in HSE06 is almost never as stable as charge +1, except in Ga-rich films with no In.", "r²SCAN": 1.09, "LAK": 1.22, "HSE06": 1.07}, {"member": "cell 4, site 81, O 81 (InGa)", "note": "Its form is shallow in r²SCAN, and may ionise in a larger cell. Its form leaves a lasting rearrangement of the film. Its form is of a sort that in HSE06 is almost never as stable as charge +1, except in Ga-rich films with no In.", "r²SCAN": 1.09, "LAK": 1.22, "HSE06": 1.05}, {"member": "cell 4, site 84, O 103 (InGaZn)", "note": "Its form is shallow in r²SCAN, and may ionise in a larger cell. Its form is of a sort that in HSE06 is almost never as stable as charge +1, except in Ga-rich films with no In.", "r²SCAN": 1.95, "LAK": 2.05, "HSE06": 1.96}, {"member": "cell 4, site 90, O 90 (Zn3)", "note": "Its form leaves a lasting rearrangement of the film. Its form is of a sort that in HSE06 is almost never as stable as charge +1, except in Ga-rich films with no In.", "r²SCAN": 1.64, "LAK": 1.72, "HSE06": 1.62}, {"member": "cell 5, site 151, O 89 (Ga2)", "note": "Its form leaves a lasting rearrangement of the film. Its form is of a sort that in HSE06 is almost never as stable as charge +1, except in Ga-rich films with no In.", "r²SCAN": 1.87, "LAK": 1.98, "HSE06": 1.89}, {"member": "cell 5, site 157, O 157 (In2Zn)", "note": "Its form leaves a lasting rearrangement of the film. Its form is of a sort that in HSE06 is almost never as stable as charge +1, except in Ga-rich films with no In.", "r²SCAN": 1.21, "LAK": 1.35, "HSE06": 1.22}, {"member": "cell 5, site 161, O 77 (GaZn)", "note": "Its form is shallow in r²SCAN, and may ionise in a larger cell. Its form is of a sort that in HSE06 is almost never as stable as charge +1, except in Ga-rich films with no In.", "r²SCAN": 1.83, "LAK": 1.92, "HSE06": 1.83}, {"note": "Its form is of a sort that in HSE06 is almost never as stable as charge +1, except in Ga-rich films with no In."}, {"member": "cell 6, site 110, O 100 (In2Ga)", "note": "Its form leaves a lasting rearrangement of the film. Its form is of a sort that in HSE06 is almost never as stable as charge +1, except in Ga-rich films with no In.", "r²SCAN": 0.85, "LAK": 0.95, "HSE06": 0.85}, {"member": "cell 6, site 119, O 75 (Ga2)", "note": "Its form leaves a lasting rearrangement of the film. Its form is of a sort that in HSE06 is almost never as stable as charge +1, except in Ga-rich films with no In.", "r²SCAN": 0.67, "LAK": 0.79, "HSE06": 0.67}, {"member": "cell 6, site 138, O 73 (In2Ga)", "note": "Its form leaves a lasting rearrangement of the film. Its form is of a sort that in HSE06 is almost never as stable as charge +1, except in Ga-rich films with no In.", "r²SCAN": 0.82, "LAK": 0.95, "HSE06": 0.82}, {"member": "cell 6, site 161, O 102 (GaZn)", "note": "Its form is shallow in r²SCAN, and may ionise in a larger cell. Its form leaves a lasting rearrangement of the film. Its form is of a sort that in HSE06 is almost never as stable as charge +1, except in Ga-rich films with no In.", "r²SCAN": 0.33, "LAK": 0.41, "HSE06": 0.28}, {"member": "cell 7, site 159, O 162 (GaZn2)", "note": "Its form leaves a lasting rearrangement of the film. Its form is of a sort that in HSE06 is almost never as stable as charge +1, except in Ga-rich films with no In.", "r²SCAN": 0.72, "HSE06": 0.68}, {"member": "cell 7, site 73, O 154 (InGa2)", "note": "Its form is shallow in r²SCAN, and may ionise in a larger cell. Its form leaves a lasting rearrangement of the film. Its form is of a sort that in HSE06 is almost never as stable as charge +1, except in Ga-rich films with no In.", "r²SCAN": 1.63, "LAK": 1.78, "HSE06": 1.63}, {"member": "cell 7, site 89, O 168 (In2Zn2)", "note": "Its form is shallow in r²SCAN, and may ionise in a larger cell. Its form leaves a lasting rearrangement of the film. Its form is of a sort that in HSE06 is almost never as stable as charge +1, except in Ga-rich films with no In.", "r²SCAN": 0.04, "LAK": 0.11, "HSE06": -0.01}, {"member": "cell 7, site 97, O 81 (InGaZn)", "note": "Its form is of a sort that in HSE06 is almost never as stable as charge +1, except in Ga-rich films with no In.", "r²SCAN": 1.24, "LAK": 1.35, "HSE06": 1.24}, {"member": "cell 8, site 113, O 101 (Zn2)", "note": "Its form leaves a lasting rearrangement of the film. Its form lies over another that a wider search found at its site. Its form is of a sort that in HSE06 is almost never as stable as charge +1, except in Ga-rich films with no In.", "r²SCAN": 0.43, "LAK": 0.52, "HSE06": 0.4}, {"member": "cell 8, site 122, O 122 (Ga2)", "note": "Its form is shallow in r²SCAN, and may ionise in a larger cell. Its form leaves a lasting rearrangement of the film. Its form is of a sort that in HSE06 is almost never as stable as charge +1, except in Ga-rich films with no In.", "r²SCAN": 2.12, "LAK": 2.26, "HSE06": 2.15}, {"note": "Its form leaves a lasting rearrangement of the film. Its form is of a sort that in HSE06 is almost never as stable as charge +1, except in Ga-rich films with no In.", "r²SCAN": 0.8}, {"member": "cell 8, site 91, O 103 (In2Ga)", "note": "Its form is shallow in r²SCAN, and may ionise in a larger cell. Its form is of a sort that in HSE06 is almost never as stable as charge +1, except in Ga-rich films with no In.", "r²SCAN": 1.85, "LAK": 1.99, "HSE06": 1.87}]}, {"quantity": "the Zn 2p shift of the most changed metal within 4 Å at charge +1, with the hole, in eV", "methods_and_checks": ["Plane-wave PAW DFT in VASP 6.6.1, with the potentials In_d, Ga_d_GW, Zn, O and H, at 450 eV, in a periodic amorphous cell of about 72 metal atoms, made self-consistent at the one k-point (¼, ¼, ¼). Each run begins with a rough one in PBEsol, which in a charged cell gives a BRMIX warning, as it starts from neutral atoms. Every run is a single point at a structure that r²SCAN relaxed in our DFT code, in a cell that a learned potential had quenched. A defect's structure is a minimum from a search about one site. It needn't be the lowest there, nor its charge the stable one. The cell has one defect for about 100 O, and a uniform background cancels any charge. Its O are matched to the perfect film's by the least movement, which also names any vacant site, and a distance from the defect is from the nearest of that site and its H. r²SCAN and LAK are meta-GGAs, and HSE06 is a screened hybrid. A shift is a core electron's binding energy, as XPS sees it, less its element's mean in the perfect cell. An initial-state shift has no hole, and is that of the depth of r²SCAN's 1s level, for the metals too. A shift with the hole comes from the cost in total energy of taking an electron from one atom's O 1s, In 3d, Ga 2p or Zn 2p shell and out of the cell, while the valence electrons relax, without spin, and the atoms and the other core electrons are held. That cost less the 1s level's depth is set against its mean over eight O, or two atoms of that metal, drawn at random from the perfect cell, and the difference is added to the initial-state shift. A defect's cell is aligned with the perfect one on the levels of the half of the atoms that lie furthest from the defect. The atoms described are any hydroxyl's O, the nearest metal to any H on metal and, where electrons are trapped, the nearby metal or pair of metals whose spheres gain most s electrons in r²SCAN. Beside an H, those must also match the metals that hold the electrons in our DFT code. If that leaves no O or no metal, the most changed one is added, which is that within 4 Å whose 1s level the defect moves most, up or down. In, Ga and Zn count as bonded to O within 2.65, 2.35 and 2.5 Å, and to H within 2.45, 2.2 and 2.25, and H to O within 1.3. An initial-state shift can have the wrong sign beside a defect: in our first 450 or so defects, r²SCAN's hole added 0.4 to 1.0 eV at a hydroxyl, and took 0.3 to 1.0 eV from a metal with trapped electrons, 0.2 ± 0.1 from a hydride's metal and 0.1 ± 0.2 from an O beside a vacancy. Beside a charged defect that was alone, with no free carriers, the shifts would be roughly 0.2 eV higher for each positive charge and lower for each negative one, which can be 100% of them, and that isn't added. The few drawn atoms leave the zero of the shifts with a hole unsure by about 0.04 eV, or 8% of a shift of 0.5 eV. In five defects' cells, a cutoff of 600 eV or four k-points moved r²SCAN's shifts by at most 0.01 eV, or 2% of their mean size. Between gases, such shifts were within about 5% of those of PySCF with all electrons, though each metal had only two or three gases. No larger cell was tried, and no second code has repeated a film. Against hydroxyls' measured O 1s shifts in eight crystalline hydroxides and oxyhydroxides, r²SCAN's were 14% (0.16 eV) off on average, mostly too small, which passes our bar of 25%. LAK's and HSE06's were 12% off. In amorphous InGaZnO₄, ZnGa₂O₄ and ZnAl₂O₄, seven separations of O 1s from a metal's line, less the same in that metal's own oxide, were 92% (0.23 eV) off in r²SCAN, which misses that bar, though the sources themselves scatter by 0.1 to 0.3 eV. The shifts of metal–metal bonds in GaSe and InSe had the right sign and were 33% too small, but are too few for a test. No shift at a vacancy or a hydride was checked."], "members": [{"member": "cell 1, site 118, Zn 70 (4 O)", "note": "Its form lies over another that a wider search found at its site.", "r²SCAN": 0.25, "LAK": 0.25, "HSE06": 0.27}, {"member": "cell 1, site 132, Zn 63 (5 O)", "LAK": 0.41, "HSE06": 0.41}, {"member": "cell 1, site 136, Zn 66 (4 O)", "note": "Its form leaves a lasting rearrangement of the film.", "r²SCAN": 0.18, "LAK": 0.17, "HSE06": 0.21}, {"member": "cell 2, site 98, Zn 67 (4 O)", "r²SCAN": 0.3, "HSE06": 0.3}, {"member": "cell 4, site 90, Zn 59 (4 O)", "r²SCAN": 0.32, "HSE06": 0.32}, {"member": "cell 5, site 151, Zn 69 (4 O)", "r²SCAN": -0.02, "LAK": -0.04, "HSE06": -0.05}, {"note": "Its form leaves a lasting rearrangement of the film. Its form lies over another that a wider search found at its site.", "r²SCAN": 0.3, "HSE06": 0.28}, {"r²SCAN": 0.41, "LAK": 0.4, "HSE06": 0.41}, {"member": "cell 7, site 73, Zn 57 (4 O)", "r²SCAN": 0.55, "LAK": 0.56, "HSE06": 0.57}, {"member": "cell 7, site 89, Zn 71 (5 O)", "r²SCAN": -0.11, "HSE06": -0.09}, {"member": "cell 8, site 113, Zn 71 (4 O)", "note": "Its form leaves a lasting rearrangement of the film.", "LAK": -0.41}, {"r²SCAN": 0.94, "LAK": 0.97, "HSE06": 0.97}, {"member": "cell 8, site 91, Zn 69 (3 O)", "r²SCAN": 0.48, "LAK": 0.44, "HSE06": 0.5}]}, {"quantity": "the In 3d shift of a metal with a share of the trapped electrons at charge −1 (with two electrons trapped on metals), with the hole, in eV", "methods_and_checks": ["Plane-wave PAW DFT in VASP 6.6.1, with the potentials In_d, Ga_d_GW, Zn, O and H, at 450 eV, in a periodic amorphous cell of about 72 metal atoms, made self-consistent at the one k-point (¼, ¼, ¼). Each run begins with a rough one in PBEsol, which in a charged cell gives a BRMIX warning, as it starts from neutral atoms. Every run is a single point at a structure that r²SCAN relaxed in our DFT code, in a cell that a learned potential had quenched. A defect's structure is a minimum from a search about one site. It needn't be the lowest there, nor its charge the stable one. The cell has one defect for about 100 O, and a uniform background cancels any charge. Its O are matched to the perfect film's by the least movement, which also names any vacant site, and a distance from the defect is from the nearest of that site and its H. r²SCAN and LAK are meta-GGAs, and HSE06 is a screened hybrid. A shift is a core electron's binding energy, as XPS sees it, less its element's mean in the perfect cell. An initial-state shift has no hole, and is that of the depth of r²SCAN's 1s level, for the metals too. A shift with the hole comes from the cost in total energy of taking an electron from one atom's O 1s, In 3d, Ga 2p or Zn 2p shell and out of the cell, while the valence electrons relax, without spin, and the atoms and the other core electrons are held. That cost less the 1s level's depth is set against its mean over eight O, or two atoms of that metal, drawn at random from the perfect cell, and the difference is added to the initial-state shift. A defect's cell is aligned with the perfect one on the levels of the half of the atoms that lie furthest from the defect. The atoms described are any hydroxyl's O, the nearest metal to any H on metal and, where electrons are trapped, the nearby metal or pair of metals whose spheres gain most s electrons in r²SCAN. Beside an H, those must also match the metals that hold the electrons in our DFT code. If that leaves no O or no metal, the most changed one is added, which is that within 4 Å whose 1s level the defect moves most, up or down. In, Ga and Zn count as bonded to O within 2.65, 2.35 and 2.5 Å, and to H within 2.45, 2.2 and 2.25, and H to O within 1.3. An initial-state shift can have the wrong sign beside a defect: in our first 450 or so defects, r²SCAN's hole added 0.4 to 1.0 eV at a hydroxyl, and took 0.3 to 1.0 eV from a metal with trapped electrons, 0.2 ± 0.1 from a hydride's metal and 0.1 ± 0.2 from an O beside a vacancy. Beside a charged defect that was alone, with no free carriers, the shifts would be roughly 0.2 eV higher for each positive charge and lower for each negative one, which can be 100% of them, and that isn't added. The few drawn atoms leave the zero of the shifts with a hole unsure by about 0.04 eV, or 8% of a shift of 0.5 eV. In five defects' cells, a cutoff of 600 eV or four k-points moved r²SCAN's shifts by at most 0.01 eV, or 2% of their mean size. Between gases, such shifts were within about 5% of those of PySCF with all electrons, though each metal had only two or three gases. No larger cell was tried, and no second code has repeated a film. Against hydroxyls' measured O 1s shifts in eight crystalline hydroxides and oxyhydroxides, r²SCAN's were 14% (0.16 eV) off on average, mostly too small, which passes our bar of 25%. LAK's and HSE06's were 12% off. In amorphous InGaZnO₄, ZnGa₂O₄ and ZnAl₂O₄, seven separations of O 1s from a metal's line, less the same in that metal's own oxide, were 92% (0.23 eV) off in r²SCAN, which misses that bar, though the sources themselves scatter by 0.1 to 0.3 eV. The shifts of metal–metal bonds in GaSe and InSe had the right sign and were 33% too small, but are too few for a test. No shift at a vacancy or a hydride was checked."], "members": [{"member": "cell 1, site 132, In 5 (3 O)", "note": "Its form is of a sort that in HSE06 is almost never as stable as charge +1, except in Ga-rich films with no In.", "r²SCAN": -0.32, "LAK": -0.3, "HSE06": -0.34}, {"member": "cell 1, site 142, In 15 (4 O)", "note": "Its form leaves a lasting rearrangement of the film. Its form is of a sort that in HSE06 is almost never as stable as charge +1, except in Ga-rich films with no In.", "r²SCAN": -0.45, "LAK": -0.43, "HSE06": -0.5}, {"member": "cell 2, site 124, In 16 (3 O)", "note": "Its form leaves a lasting rearrangement of the film. Its form lies over another that a wider search found at its site. Its form is of a sort that in HSE06 is almost never as stable as charge +1, except in Ga-rich films with no In.", "r²SCAN": -0.06, "LAK": -0.06, "HSE06": -0.08}, {"member": "cell 2, site 126, In 16 (3 O)", "note": "Its form leaves a lasting rearrangement of the film. Its form is of a sort that in HSE06 is almost never as stable as charge +1, except in Ga-rich films with no In.", "r²SCAN": 0.06, "LAK": 0.08, "HSE06": 0.05}, {"member": "cell 2, site 80, In 15 (5 O)", "note": "Its form is shallow in r²SCAN, and may ionise in a larger cell. Its form leaves a lasting rearrangement of the film. Its form is of a sort that in HSE06 is almost never as stable as charge +1, except in Ga-rich films with no In.", "r²SCAN": -0.89, "HSE06": -1.03}, {"member": "cell 3, site 106, In 12 (4 O)", "note": "Its form is shallow in r²SCAN, and may ionise in a larger cell. Its form leaves a lasting rearrangement of the film. Its form lies over another that a wider search found at its site. Its form is of a sort that in HSE06 is almost never as stable as charge +1, except in Ga-rich films with no In.", "r²SCAN": -0.48, "LAK": -0.49, "HSE06": -0.57}, {"member": "cell 3, site 106, In 5 (4 O)", "note": "Its form is shallow in r²SCAN, and may ionise in a larger cell. Its form leaves a lasting rearrangement of the film. Its form lies over another that a wider search found at its site. Its form is of a sort that in HSE06 is almost never as stable as charge +1, except in Ga-rich films with no In."}, {"member": "cell 3, site 118, In 0 (5 O)", "note": "Its form is of a sort that in HSE06 is almost never as stable as charge +1, except in Ga-rich films with no In.", "r²SCAN": -0.55, "LAK": -0.57, "HSE06": -0.63}, {"member": "cell 3, site 118, In 15 (4 O)", "note": "Its form is of a sort that in HSE06 is almost never as stable as charge +1, except in Ga-rich films with no In.", "r²SCAN": -0.45, "HSE06": -0.5}, {"member": "cell 3, site 150, In 1 (4 O)", "note": "Its form is shallow in r²SCAN, and may ionise in a larger cell. Its form is of a sort that in HSE06 is almost never as stable as charge +1, except in Ga-rich films with no In.", "r²SCAN": -0.84, "LAK": -0.84, "HSE06": -0.99}, {"member": "cell 4, site 139, In 6 (3 O)", "note": "Its form leaves a lasting rearrangement of the film. Its form is of a sort that in HSE06 is almost never as stable as charge +1, except in Ga-rich films with no In.", "r²SCAN": -0.1, "HSE06": -0.14}, {"member": "cell 4, site 81, In 13 (3 O)", "note": "Its form is shallow in r²SCAN, and may ionise in a larger cell. Its form leaves a lasting rearrangement of the film. Its form is of a sort that in HSE06 is almost never as stable as charge +1, except in Ga-rich films with no In.", "r²SCAN": -0.9, "LAK": -0.9, "HSE06": -1.04}, {"member": "cell 4, site 84, In 13 (4 O)", "note": "Its form is shallow in r²SCAN, and may ionise in a larger cell. Its form is of a sort that in HSE06 is almost never as stable as charge +1, except in Ga-rich films with no In.", "r²SCAN": -0.67, "LAK": -0.66, "HSE06": -0.77}, {"member": "cell 4, site 90, In 16 (4 O)", "note": "Its form leaves a lasting rearrangement of the film. Its form is of a sort that in HSE06 is almost never as stable as charge +1, except in Ga-rich films with no In.", "r²SCAN": -0.35, "LAK": -0.34, "HSE06": -0.42}, {"member": "cell 5, site 151, In 3 (4 O)", "note": "Its form leaves a lasting rearrangement of the film. Its form is of a sort that in HSE06 is almost never as stable as charge +1, except in Ga-rich films with no In.", "HSE06": -0.28}, {"member": "cell 5, site 161, In 16 (2 O)", "note": "Its form is shallow in r²SCAN, and may ionise in a larger cell. Its form is of a sort that in HSE06 is almost never as stable as charge +1, except in Ga-rich films with no In.", "r²SCAN": -0.7, "LAK": -0.66, "HSE06": -0.75}, {"note": "Its form is of a sort that in HSE06 is almost never as stable as charge +1, except in Ga-rich films with no In."}, {"member": "cell 6, site 110, In 8 (5 O)", "note": "Its form leaves a lasting rearrangement of the film. Its form is of a sort that in HSE06 is almost never as stable as charge +1, except in Ga-rich films with no In.", "r²SCAN": -0.02, "LAK": 0.01, "HSE06": -0.07}, {"member": "cell 6, site 119, In 14 (3 O)", "note": "Its form leaves a lasting rearrangement of the film. Its form is of a sort that in HSE06 is almost never as stable as charge +1, except in Ga-rich films with no In.", "r²SCAN": -0.56, "LAK": -0.59, "HSE06": -0.59}, {"member": "cell 6, site 119, In 9 (4 O)", "note": "Its form leaves a lasting rearrangement of the film. Its form is of a sort that in HSE06 is almost never as stable as charge +1, except in Ga-rich films with no In.", "r²SCAN": -0.28, "LAK": -0.31, "HSE06": -0.34}, {"member": "cell 6, site 138, In 4 (3 O)", "note": "Its form leaves a lasting rearrangement of the film. Its form is of a sort that in HSE06 is almost never as stable as charge +1, except in Ga-rich films with no In.", "r²SCAN": 0.35, "LAK": 0.38, "HSE06": 0.34}, {"member": "cell 6, site 161, In 1 (4 O)", "note": "Its form is shallow in r²SCAN, and may ionise in a larger cell. Its form leaves a lasting rearrangement of the film. Its form is of a sort that in HSE06 is almost never as stable as charge +1, except in Ga-rich films with no In.", "r²SCAN": -0.71, "LAK": -0.68, "HSE06": -0.84}, {"member": "cell 7, site 73, In 8 (4 O)", "note": "Its form is shallow in r²SCAN, and may ionise in a larger cell. Its form leaves a lasting rearrangement of the film. Its form is of a sort that in HSE06 is almost never as stable as charge +1, except in Ga-rich films with no In.", "LAK": -0.34, "HSE06": -0.43}, {"member": "cell 7, site 89, In 12 (3 O)", "note": "Its form is shallow in r²SCAN, and may ionise in a larger cell. Its form leaves a lasting rearrangement of the film. Its form is of a sort that in HSE06 is almost never as stable as charge +1, except in Ga-rich films with no In.", "LAK": -0.52, "HSE06": -0.59}, {"member": "cell 8, site 113, In 9 (5 O)", "note": "Its form leaves a lasting rearrangement of the film. Its form lies over another that a wider search found at its site. Its form is of a sort that in HSE06 is almost never as stable as charge +1, except in Ga-rich films with no In.", "r²SCAN": -0.13, "LAK": -0.09}, {"member": "cell 8, site 122, In 16 (3 O)", "note": "Its form is shallow in r²SCAN, and may ionise in a larger cell. Its form leaves a lasting rearrangement of the film. Its form is of a sort that in HSE06 is almost never as stable as charge +1, except in Ga-rich films with no In.", "r²SCAN": -0.9, "LAK": -0.91, "HSE06": -1.02}, {"note": "Its form leaves a lasting rearrangement of the film. Its form is of a sort that in HSE06 is almost never as stable as charge +1, except in Ga-rich films with no In."}]}, {"quantity": "the Zn 2p shift of a metal with a share of the trapped electrons at charge −1 (with two electrons trapped on metals), with the hole, in eV", "methods_and_checks": ["Plane-wave PAW DFT in VASP 6.6.1, with the potentials In_d, Ga_d_GW, Zn, O and H, at 450 eV, in a periodic amorphous cell of about 72 metal atoms, made self-consistent at the one k-point (¼, ¼, ¼). Each run begins with a rough one in PBEsol, which in a charged cell gives a BRMIX warning, as it starts from neutral atoms. Every run is a single point at a structure that r²SCAN relaxed in our DFT code, in a cell that a learned potential had quenched. A defect's structure is a minimum from a search about one site. It needn't be the lowest there, nor its charge the stable one. The cell has one defect for about 100 O, and a uniform background cancels any charge. Its O are matched to the perfect film's by the least movement, which also names any vacant site, and a distance from the defect is from the nearest of that site and its H. r²SCAN and LAK are meta-GGAs, and HSE06 is a screened hybrid. A shift is a core electron's binding energy, as XPS sees it, less its element's mean in the perfect cell. An initial-state shift has no hole, and is that of the depth of r²SCAN's 1s level, for the metals too. A shift with the hole comes from the cost in total energy of taking an electron from one atom's O 1s, In 3d, Ga 2p or Zn 2p shell and out of the cell, while the valence electrons relax, without spin, and the atoms and the other core electrons are held. That cost less the 1s level's depth is set against its mean over eight O, or two atoms of that metal, drawn at random from the perfect cell, and the difference is added to the initial-state shift. A defect's cell is aligned with the perfect one on the levels of the half of the atoms that lie furthest from the defect. The atoms described are any hydroxyl's O, the nearest metal to any H on metal and, where electrons are trapped, the nearby metal or pair of metals whose spheres gain most s electrons in r²SCAN. Beside an H, those must also match the metals that hold the electrons in our DFT code. If that leaves no O or no metal, the most changed one is added, which is that within 4 Å whose 1s level the defect moves most, up or down. In, Ga and Zn count as bonded to O within 2.65, 2.35 and 2.5 Å, and to H within 2.45, 2.2 and 2.25, and H to O within 1.3. An initial-state shift can have the wrong sign beside a defect: in our first 450 or so defects, r²SCAN's hole added 0.4 to 1.0 eV at a hydroxyl, and took 0.3 to 1.0 eV from a metal with trapped electrons, 0.2 ± 0.1 from a hydride's metal and 0.1 ± 0.2 from an O beside a vacancy. Beside a charged defect that was alone, with no free carriers, the shifts would be roughly 0.2 eV higher for each positive charge and lower for each negative one, which can be 100% of them, and that isn't added. The few drawn atoms leave the zero of the shifts with a hole unsure by about 0.04 eV, or 8% of a shift of 0.5 eV. In five defects' cells, a cutoff of 600 eV or four k-points moved r²SCAN's shifts by at most 0.01 eV, or 2% of their mean size. Between gases, such shifts were within about 5% of those of PySCF with all electrons, though each metal had only two or three gases. No larger cell was tried, and no second code has repeated a film. Against hydroxyls' measured O 1s shifts in eight crystalline hydroxides and oxyhydroxides, r²SCAN's were 14% (0.16 eV) off on average, mostly too small, which passes our bar of 25%. LAK's and HSE06's were 12% off. In amorphous InGaZnO₄, ZnGa₂O₄ and ZnAl₂O₄, seven separations of O 1s from a metal's line, less the same in that metal's own oxide, were 92% (0.23 eV) off in r²SCAN, which misses that bar, though the sources themselves scatter by 0.1 to 0.3 eV. The shifts of metal–metal bonds in GaSe and InSe had the right sign and were 33% too small, but are too few for a test. No shift at a vacancy or a hydride was checked."], "members": [{"member": "cell 1, site 136, Zn 61 (3 O)", "note": "Its form is of a sort that in HSE06 is almost never as stable as charge +1, except in Ga-rich films with no In.", "r²SCAN": -0.3, "LAK": -0.34}, {"member": "cell 2, site 98, Zn 54 (3 O)", "note": "Its form leaves a lasting rearrangement of the film. Its form is of a sort that in HSE06 is almost never as stable as charge +1, except in Ga-rich films with no In.", "r²SCAN": -0.33, "LAK": -0.41, "HSE06": -0.4}, {"member": "cell 2, site 98, Zn 67 (3 O)", "note": "Its form leaves a lasting rearrangement of the film. Its form is of a sort that in HSE06 is almost never as stable as charge +1, except in Ga-rich films with no In.", "r²SCAN": 0.17, "HSE06": 0.11}, {"member": "cell 3, site 150, Zn 71 (3 O)", "note": "Its form is shallow in r²SCAN, and may ionise in a larger cell. Its form is of a sort that in HSE06 is almost never as stable as charge +1, except in Ga-rich films with no In.", "r²SCAN": -0.6, "LAK": -0.66, "HSE06": -0.72}, {"note": "Its form is of a sort that in HSE06 is almost never as stable as charge +1, except in Ga-rich films with no In."}, {"member": "cell 6, site 138, Zn 55 (3 O)", "note": "Its form leaves a lasting rearrangement of the film. Its form is of a sort that in HSE06 is almost never as stable as charge +1, except in Ga-rich films with no In.", "r²SCAN": 0.09, "LAK": 0.08, "HSE06": 0.07}, {"member": "cell 7, site 159, Zn 67 (3 O)", "note": "Its form leaves a lasting rearrangement of the film. Its form is of a sort that in HSE06 is almost never as stable as charge +1, except in Ga-rich films with no In.", "r²SCAN": -0.33, "LAK": -0.38, "HSE06": -0.43}, {"member": "cell 7, site 97, Zn 68 (3 O)", "note": "Its form is of a sort that in HSE06 is almost never as stable as charge +1, except in Ga-rich films with no In.", "r²SCAN": -0.04, "LAK": -0.06, "HSE06": -0.1}, {"member": "cell 8, site 91, Zn 67 (3 O)", "note": "Its form is shallow in r²SCAN, and may ionise in a larger cell. Its form is of a sort that in HSE06 is almost never as stable as charge +1, except in Ga-rich films with no In.", "r²SCAN": -0.44, "LAK": -0.49, "HSE06": -0.54}, {"member": "cell 8, site 91, Zn 69 (3 O)", "note": "Its form is shallow in r²SCAN, and may ionise in a larger cell. Its form is of a sort that in HSE06 is almost never as stable as charge +1, except in Ga-rich films with no In.", "r²SCAN": -0.59, "LAK": -0.68, "HSE06": -0.7}]}, {"quantity": "the Ga 2p shift of the most changed metal within 4 Å at charge +1, with the hole, in eV", "methods_and_checks": ["Plane-wave PAW DFT in VASP 6.6.1, with the potentials In_d, Ga_d_GW, Zn, O and H, at 450 eV, in a periodic amorphous cell of about 72 metal atoms, made self-consistent at the one k-point (¼, ¼, ¼). Each run begins with a rough one in PBEsol, which in a charged cell gives a BRMIX warning, as it starts from neutral atoms. Every run is a single point at a structure that r²SCAN relaxed in our DFT code, in a cell that a learned potential had quenched. A defect's structure is a minimum from a search about one site. It needn't be the lowest there, nor its charge the stable one. The cell has one defect for about 100 O, and a uniform background cancels any charge. Its O are matched to the perfect film's by the least movement, which also names any vacant site, and a distance from the defect is from the nearest of that site and its H. r²SCAN and LAK are meta-GGAs, and HSE06 is a screened hybrid. A shift is a core electron's binding energy, as XPS sees it, less its element's mean in the perfect cell. An initial-state shift has no hole, and is that of the depth of r²SCAN's 1s level, for the metals too. A shift with the hole comes from the cost in total energy of taking an electron from one atom's O 1s, In 3d, Ga 2p or Zn 2p shell and out of the cell, while the valence electrons relax, without spin, and the atoms and the other core electrons are held. That cost less the 1s level's depth is set against its mean over eight O, or two atoms of that metal, drawn at random from the perfect cell, and the difference is added to the initial-state shift. A defect's cell is aligned with the perfect one on the levels of the half of the atoms that lie furthest from the defect. The atoms described are any hydroxyl's O, the nearest metal to any H on metal and, where electrons are trapped, the nearby metal or pair of metals whose spheres gain most s electrons in r²SCAN. Beside an H, those must also match the metals that hold the electrons in our DFT code. If that leaves no O or no metal, the most changed one is added, which is that within 4 Å whose 1s level the defect moves most, up or down. In, Ga and Zn count as bonded to O within 2.65, 2.35 and 2.5 Å, and to H within 2.45, 2.2 and 2.25, and H to O within 1.3. An initial-state shift can have the wrong sign beside a defect: in our first 450 or so defects, r²SCAN's hole added 0.4 to 1.0 eV at a hydroxyl, and took 0.3 to 1.0 eV from a metal with trapped electrons, 0.2 ± 0.1 from a hydride's metal and 0.1 ± 0.2 from an O beside a vacancy. Beside a charged defect that was alone, with no free carriers, the shifts would be roughly 0.2 eV higher for each positive charge and lower for each negative one, which can be 100% of them, and that isn't added. The few drawn atoms leave the zero of the shifts with a hole unsure by about 0.04 eV, or 8% of a shift of 0.5 eV. In five defects' cells, a cutoff of 600 eV or four k-points moved r²SCAN's shifts by at most 0.01 eV, or 2% of their mean size. Between gases, such shifts were within about 5% of those of PySCF with all electrons, though each metal had only two or three gases. No larger cell was tried, and no second code has repeated a film. Against hydroxyls' measured O 1s shifts in eight crystalline hydroxides and oxyhydroxides, r²SCAN's were 14% (0.16 eV) off on average, mostly too small, which passes our bar of 25%. LAK's and HSE06's were 12% off. In amorphous InGaZnO₄, ZnGa₂O₄ and ZnAl₂O₄, seven separations of O 1s from a metal's line, less the same in that metal's own oxide, were 92% (0.23 eV) off in r²SCAN, which misses that bar, though the sources themselves scatter by 0.1 to 0.3 eV. The shifts of metal–metal bonds in GaSe and InSe had the right sign and were 33% too small, but are too few for a test. No shift at a vacancy or a hydride was checked."], "members": [{"member": "cell 1, site 142, Ga 49 (4 O)", "note": "Its form leaves a lasting rearrangement of the film.", "r²SCAN": -0.23, "LAK": -0.23, "HSE06": -0.25}, {"member": "cell 3, site 106, Ga 22 (4 O)", "r²SCAN": 0.07, "LAK": 0.05, "HSE06": 0.05}, {"member": "cell 3, site 125, Ga 31 (4 O)"}, {"member": "cell 4, site 139, Ga 30 (5 O)", "r²SCAN": 0.2, "LAK": 0.23}, {"member": "cell 4, site 81, Ga 26 (4 O)", "r²SCAN": 0.84, "LAK": 0.86, "HSE06": 0.86}, {"member": "cell 5, site 161, Ga 31 (4 O)", "r²SCAN": 0.35, "LAK": 0.33}, {"member": "cell 6, site 138, Ga 44 (5 O)", "r²SCAN": 0.02, "LAK": 0.06, "HSE06": 0.02}, {"member": "cell 7, site 159, Ga 45 (5 O)", "r²SCAN": 0.48}, {"member": "cell 7, site 97, Ga 43 (5 O)", "r²SCAN": 0.1, "LAK": 0.1, "HSE06": 0.11}]}, {"quantity": "the In 3d shift of the nearest metal to an H on metal at charge −1, with the hole, in eV", "methods_and_checks": ["Plane-wave PAW DFT in VASP 6.6.1, with the potentials In_d, Ga_d_GW, Zn, O and H, at 450 eV, in a periodic amorphous cell of about 72 metal atoms, made self-consistent at the one k-point (¼, ¼, ¼). Each run begins with a rough one in PBEsol, which in a charged cell gives a BRMIX warning, as it starts from neutral atoms. Every run is a single point at a structure that r²SCAN relaxed in our DFT code, in a cell that a learned potential had quenched. A defect's structure is a minimum from a search about one site. It needn't be the lowest there, nor its charge the stable one. The cell has one defect for about 100 O, and a uniform background cancels any charge. Its O are matched to the perfect film's by the least movement, which also names any vacant site, and a distance from the defect is from the nearest of that site and its H. r²SCAN and LAK are meta-GGAs, and HSE06 is a screened hybrid. A shift is a core electron's binding energy, as XPS sees it, less its element's mean in the perfect cell. An initial-state shift has no hole, and is that of the depth of r²SCAN's 1s level, for the metals too. A shift with the hole comes from the cost in total energy of taking an electron from one atom's O 1s, In 3d, Ga 2p or Zn 2p shell and out of the cell, while the valence electrons relax, without spin, and the atoms and the other core electrons are held. That cost less the 1s level's depth is set against its mean over eight O, or two atoms of that metal, drawn at random from the perfect cell, and the difference is added to the initial-state shift. A defect's cell is aligned with the perfect one on the levels of the half of the atoms that lie furthest from the defect. The atoms described are any hydroxyl's O, the nearest metal to any H on metal and, where electrons are trapped, the nearby metal or pair of metals whose spheres gain most s electrons in r²SCAN. Beside an H, those must also match the metals that hold the electrons in our DFT code. If that leaves no O or no metal, the most changed one is added, which is that within 4 Å whose 1s level the defect moves most, up or down. In, Ga and Zn count as bonded to O within 2.65, 2.35 and 2.5 Å, and to H within 2.45, 2.2 and 2.25, and H to O within 1.3. An initial-state shift can have the wrong sign beside a defect: in our first 450 or so defects, r²SCAN's hole added 0.4 to 1.0 eV at a hydroxyl, and took 0.3 to 1.0 eV from a metal with trapped electrons, 0.2 ± 0.1 from a hydride's metal and 0.1 ± 0.2 from an O beside a vacancy. Beside a charged defect that was alone, with no free carriers, the shifts would be roughly 0.2 eV higher for each positive charge and lower for each negative one, which can be 100% of them, and that isn't added. The few drawn atoms leave the zero of the shifts with a hole unsure by about 0.04 eV, or 8% of a shift of 0.5 eV. In five defects' cells, a cutoff of 600 eV or four k-points moved r²SCAN's shifts by at most 0.01 eV, or 2% of their mean size. Between gases, such shifts were within about 5% of those of PySCF with all electrons, though each metal had only two or three gases. No larger cell was tried, and no second code has repeated a film. Against hydroxyls' measured O 1s shifts in eight crystalline hydroxides and oxyhydroxides, r²SCAN's were 14% (0.16 eV) off on average, mostly too small, which passes our bar of 25%. LAK's and HSE06's were 12% off. In amorphous InGaZnO₄, ZnGa₂O₄ and ZnAl₂O₄, seven separations of O 1s from a metal's line, less the same in that metal's own oxide, were 92% (0.23 eV) off in r²SCAN, which misses that bar, though the sources themselves scatter by 0.1 to 0.3 eV. The shifts of metal–metal bonds in GaSe and InSe had the right sign and were 33% too small, but are too few for a test. No shift at a vacancy or a hydride was checked."], "members": [{"member": "cell 2, site 124, In 16 (4 O and 1 H)", "note": "Its form is of a sort that usually isn't the lowest at this charge.", "r²SCAN": 0.21, "LAK": 0.22}, {"member": "cell 4, site 81, In 13 (5 O and 1 H)", "note": "Its form is of a sort that usually isn't the lowest at this charge.", "LAK": -0.18}, {"member": "cell 6, site 110, In 5 (5 O and 1 H)", "note": "Its form is of a sort that usually isn't the lowest at this charge.", "HSE06": -0.33}, {"member": "cell 7, site 73, In 8 (5 O and 1 H)", "note": "Its form leaves a lasting rearrangement of the film. Its form is of a sort that usually isn't the lowest at this charge.", "r²SCAN": 0.4, "LAK": 0.4, "HSE06": 0.41}]}, {"quantity": "the In 3d shift of the most changed metal within 4 Å at charge +1, with the hole, in eV", "methods_and_checks": ["Plane-wave PAW DFT in VASP 6.6.1, with the potentials In_d, Ga_d_GW, Zn, O and H, at 450 eV, in a periodic amorphous cell of about 72 metal atoms, made self-consistent at the one k-point (¼, ¼, ¼). Each run begins with a rough one in PBEsol, which in a charged cell gives a BRMIX warning, as it starts from neutral atoms. Every run is a single point at a structure that r²SCAN relaxed in our DFT code, in a cell that a learned potential had quenched. A defect's structure is a minimum from a search about one site. It needn't be the lowest there, nor its charge the stable one. The cell has one defect for about 100 O, and a uniform background cancels any charge. Its O are matched to the perfect film's by the least movement, which also names any vacant site, and a distance from the defect is from the nearest of that site and its H. r²SCAN and LAK are meta-GGAs, and HSE06 is a screened hybrid. A shift is a core electron's binding energy, as XPS sees it, less its element's mean in the perfect cell. An initial-state shift has no hole, and is that of the depth of r²SCAN's 1s level, for the metals too. A shift with the hole comes from the cost in total energy of taking an electron from one atom's O 1s, In 3d, Ga 2p or Zn 2p shell and out of the cell, while the valence electrons relax, without spin, and the atoms and the other core electrons are held. That cost less the 1s level's depth is set against its mean over eight O, or two atoms of that metal, drawn at random from the perfect cell, and the difference is added to the initial-state shift. A defect's cell is aligned with the perfect one on the levels of the half of the atoms that lie furthest from the defect. The atoms described are any hydroxyl's O, the nearest metal to any H on metal and, where electrons are trapped, the nearby metal or pair of metals whose spheres gain most s electrons in r²SCAN. Beside an H, those must also match the metals that hold the electrons in our DFT code. If that leaves no O or no metal, the most changed one is added, which is that within 4 Å whose 1s level the defect moves most, up or down. In, Ga and Zn count as bonded to O within 2.65, 2.35 and 2.5 Å, and to H within 2.45, 2.2 and 2.25, and H to O within 1.3. An initial-state shift can have the wrong sign beside a defect: in our first 450 or so defects, r²SCAN's hole added 0.4 to 1.0 eV at a hydroxyl, and took 0.3 to 1.0 eV from a metal with trapped electrons, 0.2 ± 0.1 from a hydride's metal and 0.1 ± 0.2 from an O beside a vacancy. Beside a charged defect that was alone, with no free carriers, the shifts would be roughly 0.2 eV higher for each positive charge and lower for each negative one, which can be 100% of them, and that isn't added. The few drawn atoms leave the zero of the shifts with a hole unsure by about 0.04 eV, or 8% of a shift of 0.5 eV. In five defects' cells, a cutoff of 600 eV or four k-points moved r²SCAN's shifts by at most 0.01 eV, or 2% of their mean size. Between gases, such shifts were within about 5% of those of PySCF with all electrons, though each metal had only two or three gases. No larger cell was tried, and no second code has repeated a film. Against hydroxyls' measured O 1s shifts in eight crystalline hydroxides and oxyhydroxides, r²SCAN's were 14% (0.16 eV) off on average, mostly too small, which passes our bar of 25%. LAK's and HSE06's were 12% off. In amorphous InGaZnO₄, ZnGa₂O₄ and ZnAl₂O₄, seven separations of O 1s from a metal's line, less the same in that metal's own oxide, were 92% (0.23 eV) off in r²SCAN, which misses that bar, though the sources themselves scatter by 0.1 to 0.3 eV. The shifts of metal–metal bonds in GaSe and InSe had the right sign and were 33% too small, but are too few for a test. No shift at a vacancy or a hydride was checked."], "members": [{"member": "cell 2, site 124, In 16 (6 O)", "note": "Its form leaves a lasting rearrangement of the film.", "r²SCAN": 0.04, "LAK": 0.08, "HSE06": 0.02}, {"member": "cell 2, site 80, In 5 (6 O)", "r²SCAN": 0.32, "LAK": 0.35, "HSE06": 0.33}, {"member": "cell 3, site 118, In 10 (5 O)", "r²SCAN": 0.42, "LAK": 0.44, "HSE06": 0.43}, {"member": "cell 3, site 150, In 3 (6 O)", "r²SCAN": 0.33, "HSE06": 0.32}, {"member": "cell 4, site 84, In 16 (6 O)", "note": "Its form leaves a lasting rearrangement of the film.", "r²SCAN": 0.1, "LAK": 0.08, "HSE06": 0.09}, {"member": "cell 5, site 157, In 13 (6 O)", "r²SCAN": 0.13, "LAK": 0.14, "HSE06": 0.16}, {"member": "cell 6, site 110, In 5 (5 O)", "r²SCAN": 0.99, "LAK": 1.05, "HSE06": 1.04}, {"member": "cell 6, site 119, In 17 (5 O)", "r²SCAN": 0.67, "LAK": 0.7, "HSE06": 0.69}, {"member": "cell 6, site 161, In 15 (4 O)", "r²SCAN": 1.0, "LAK": 0.99, "HSE06": 1.05}, {"member": "cell 8, site 122, In 16 (5 O)", "note": "Its form leaves a lasting rearrangement of the film.", "r²SCAN": 0.52, "LAK": 0.52, "HSE06": 0.53}]}, {"quantity": "the Zn 2p shift of the nearest metal to an H on metal at charge −1, with the hole, in eV", "methods_and_checks": ["Plane-wave PAW DFT in VASP 6.6.1, with the potentials In_d, Ga_d_GW, Zn, O and H, at 450 eV, in a periodic amorphous cell of about 72 metal atoms, made self-consistent at the one k-point (¼, ¼, ¼). Each run begins with a rough one in PBEsol, which in a charged cell gives a BRMIX warning, as it starts from neutral atoms. Every run is a single point at a structure that r²SCAN relaxed in our DFT code, in a cell that a learned potential had quenched. A defect's structure is a minimum from a search about one site. It needn't be the lowest there, nor its charge the stable one. The cell has one defect for about 100 O, and a uniform background cancels any charge. Its O are matched to the perfect film's by the least movement, which also names any vacant site, and a distance from the defect is from the nearest of that site and its H. r²SCAN and LAK are meta-GGAs, and HSE06 is a screened hybrid. A shift is a core electron's binding energy, as XPS sees it, less its element's mean in the perfect cell. An initial-state shift has no hole, and is that of the depth of r²SCAN's 1s level, for the metals too. A shift with the hole comes from the cost in total energy of taking an electron from one atom's O 1s, In 3d, Ga 2p or Zn 2p shell and out of the cell, while the valence electrons relax, without spin, and the atoms and the other core electrons are held. That cost less the 1s level's depth is set against its mean over eight O, or two atoms of that metal, drawn at random from the perfect cell, and the difference is added to the initial-state shift. A defect's cell is aligned with the perfect one on the levels of the half of the atoms that lie furthest from the defect. The atoms described are any hydroxyl's O, the nearest metal to any H on metal and, where electrons are trapped, the nearby metal or pair of metals whose spheres gain most s electrons in r²SCAN. Beside an H, those must also match the metals that hold the electrons in our DFT code. If that leaves no O or no metal, the most changed one is added, which is that within 4 Å whose 1s level the defect moves most, up or down. In, Ga and Zn count as bonded to O within 2.65, 2.35 and 2.5 Å, and to H within 2.45, 2.2 and 2.25, and H to O within 1.3. An initial-state shift can have the wrong sign beside a defect: in our first 450 or so defects, r²SCAN's hole added 0.4 to 1.0 eV at a hydroxyl, and took 0.3 to 1.0 eV from a metal with trapped electrons, 0.2 ± 0.1 from a hydride's metal and 0.1 ± 0.2 from an O beside a vacancy. Beside a charged defect that was alone, with no free carriers, the shifts would be roughly 0.2 eV higher for each positive charge and lower for each negative one, which can be 100% of them, and that isn't added. The few drawn atoms leave the zero of the shifts with a hole unsure by about 0.04 eV, or 8% of a shift of 0.5 eV. In five defects' cells, a cutoff of 600 eV or four k-points moved r²SCAN's shifts by at most 0.01 eV, or 2% of their mean size. Between gases, such shifts were within about 5% of those of PySCF with all electrons, though each metal had only two or three gases. No larger cell was tried, and no second code has repeated a film. Against hydroxyls' measured O 1s shifts in eight crystalline hydroxides and oxyhydroxides, r²SCAN's were 14% (0.16 eV) off on average, mostly too small, which passes our bar of 25%. LAK's and HSE06's were 12% off. In amorphous InGaZnO₄, ZnGa₂O₄ and ZnAl₂O₄, seven separations of O 1s from a metal's line, less the same in that metal's own oxide, were 92% (0.23 eV) off in r²SCAN, which misses that bar, though the sources themselves scatter by 0.1 to 0.3 eV. The shifts of metal–metal bonds in GaSe and InSe had the right sign and were 33% too small, but are too few for a test. No shift at a vacancy or a hydride was checked."], "members": [{"member": "cell 2, site 80, Zn 66 (3 O and 1 H)", "note": "Its form is of a sort that usually isn't the lowest at this charge.", "r²SCAN": 0.06, "LAK": 0.03, "HSE06": 0.04}, {"member": "cell 2, site 98, Zn 55 (3 O and 1 H)", "note": "Its form leaves a lasting rearrangement of the film. Its form is of a sort that usually isn't the lowest at this charge.", "r²SCAN": -0.07, "LAK": -0.11, "HSE06": -0.1}, {"member": "cell 3, site 106, Zn 68 (3 O and 1 H)", "note": "Its form is of a sort that usually isn't the lowest at this charge.", "r²SCAN": -0.1, "LAK": -0.1}, {"member": "cell 3, site 118, Zn 69 (3 O and 1 H)", "note": "Its form is of a sort that usually isn't the lowest at this charge.", "r²SCAN": 0.08, "LAK": 0.06, "HSE06": 0.07}, {"member": "cell 3, site 125, Zn 57 (3 O and 1 H)", "note": "Its form leaves a lasting rearrangement of the film. Its form is of a sort that usually isn't the lowest at this charge.", "r²SCAN": 0.28, "HSE06": 0.28}, {"member": "cell 3, site 150, Zn 66 (4 O and 1 H)", "note": "Its form leaves a lasting rearrangement of the film. Its form is of a sort that usually isn't the lowest at this charge.", "r²SCAN": -0.47, "LAK": -0.47, "HSE06": -0.52}, {"member": "cell 4, site 139, Zn 71 (4 O and 1 H)", "note": "Its form leaves a lasting rearrangement of the film. Its form is of a sort that usually isn't the lowest at this charge.", "r²SCAN": 0.2, "LAK": 0.25, "HSE06": 0.14}, {"member": "cell 4, site 90, Zn 59 (3 O and 1 H)", "note": "Its form leaves a lasting rearrangement of the film. Its form is of a sort that usually isn't the lowest at this charge.", "r²SCAN": -0.33, "LAK": -0.34}, {"note": "Its form is of a sort that usually isn't the lowest at this charge.", "r²SCAN": -0.11, "HSE06": -0.14}, {"member": "cell 7, site 89, Zn 54 (4 O and 1 H)", "note": "Its form is of a sort that usually isn't the lowest at this charge.", "r²SCAN": -0.05, "LAK": -0.04, "HSE06": -0.06}, {"member": "cell 8, site 113, Zn 68 (3 O and 1 H)", "note": "Its form leaves a lasting rearrangement of the film. Its form is of a sort that usually isn't the lowest at this charge.", "r²SCAN": -0.31, "LAK": -0.35, "HSE06": -0.33}, {"note": "Its form leaves a lasting rearrangement of the film. Its form is of a sort that usually isn't the lowest at this charge.", "LAK": 0.48, "HSE06": 0.44}]}]}